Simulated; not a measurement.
{"series": "XPS shifts: single H atoms in oxygen vacancies in amorphous In–Ga–Zn oxide (In:Ga:Zn = 2:1:3)", "what_changes": "the site", "about": "These values are gathered from the members' own records, and the series may have further members that aren't given here. A pair of members is compared in the methods that have both. The methods disagree on it if two put it in opposite orders, each by more than any stated margin, and it's otherwise too close to tell if one is within that margin. Signs are counted likewise. A percentage is null where the mean size is within the margin. Agreement between methods doesn't show that they're right.", "quantities": [{"quantity": "the change from the perfect film in the mean initial-state shift of the O within 4 Å of the defect at charge −1 (with two electrons trapped on metals), in eV", "methods_and_checks": ["Plane-wave PAW DFT in VASP 6.6.1, with the potentials In_d, Ga_d_GW, Zn, O and H, at 450 eV, in a periodic amorphous cell of about 72 metal atoms, made self-consistent at the one k-point (¼, ¼, ¼). Each run begins with a rough one in PBEsol, which in a charged cell gives a BRMIX warning, as it starts from neutral atoms. Every run is a single point at a structure that r²SCAN relaxed in our DFT code, in a cell that a learned potential had quenched. A defect's structure is a minimum from a search about one site. It needn't be the lowest there, nor its charge the stable one. The cell has one defect for about 100 O, and a uniform background cancels any charge. Its O are matched to the perfect film's by the least movement, which also names any vacant site, and a distance from the defect is from the nearest of that site and its H. r²SCAN and LAK are meta-GGAs, and HSE06 is a screened hybrid. A shift is a core electron's binding energy, as XPS sees it, less its element's mean in the perfect cell. An initial-state shift has no hole, and is that of the depth of r²SCAN's 1s level, for the metals too. A shift with the hole comes from the cost in total energy of taking an electron from one atom's O 1s, In 3d, Ga 2p or Zn 2p shell and out of the cell, while the valence electrons relax, without spin, and the atoms and the other core electrons are held. That cost less the 1s level's depth is set against its mean over eight O, or two atoms of that metal, drawn at random from the perfect cell, and the difference is added to the initial-state shift. A defect's cell is aligned with the perfect one on the levels of the half of the atoms that lie furthest from the defect. The atoms described are any hydroxyl's O, the nearest metal to any H on metal and, where electrons are trapped, the nearby metal or pair of metals whose spheres gain most s electrons in r²SCAN. Beside an H, those must also match the metals that hold the electrons in our DFT code. If that leaves no O or no metal, the most changed one is added, which is that within 4 Å whose 1s level the defect moves most, up or down. In, Ga and Zn count as bonded to O within 2.65, 2.35 and 2.5 Å, and to H within 2.45, 2.2 and 2.25, and H to O within 1.3. An initial-state shift can have the wrong sign beside a defect: in our first 450 or so defects, r²SCAN's hole added 0.4 to 1.0 eV at a hydroxyl, and took 0.3 to 1.0 eV from a metal with trapped electrons, 0.2 ± 0.1 from a hydride's metal and 0.1 ± 0.2 from an O beside a vacancy. Beside a charged defect that was alone, with no free carriers, the shifts would be roughly 0.2 eV higher for each positive charge and lower for each negative one, which can be 100% of them, and that isn't added. The few drawn atoms leave the zero of the shifts with a hole unsure by about 0.04 eV, or 8% of a shift of 0.5 eV. In five defects' cells, a cutoff of 600 eV or four k-points moved r²SCAN's shifts by at most 0.01 eV, or 2% of their mean size. Between gases, such shifts were within about 5% of those of PySCF with all electrons, though each metal had only two or three gases. No larger cell was tried, and no second code has repeated a film. Against hydroxyls' measured O 1s shifts in eight crystalline hydroxides and oxyhydroxides, r²SCAN's were 14% (0.16 eV) off on average, mostly too small, which passes our bar of 25%. LAK's and HSE06's were 12% off. In amorphous InGaZnO₄, ZnGa₂O₄ and ZnAl₂O₄, seven separations of O 1s from a metal's line, less the same in that metal's own oxide, were 92% (0.23 eV) off in r²SCAN, which misses that bar, though the sources themselves scatter by 0.1 to 0.3 eV. The shifts of metal–metal bonds in GaSe and InSe had the right sign and were 33% too small, but are too few for a test. No shift at a vacancy or a hydride was checked."], "members": [{"member": "cell 1, site 112", "note": "Its form leaves a lasting rearrangement of the film. Its form lies over another that a wider search found at its site. Its form is of a sort that in HSE06 is almost never as stable as charge +1, except in Ga-rich films with no In.", "r²SCAN": -0.02}, {"member": "cell 1, site 112, from a later search", "note": "Its form is shallow in r²SCAN, and may ionise in a larger cell. Its form leaves a lasting rearrangement of the film. Its form is of a sort that in HSE06 is almost never as stable as charge +1, except in Ga-rich films with no In.", "r²SCAN": -0.03}, {"member": "cell 1, site 117", "note": "Its form leaves a lasting rearrangement of the film. Its form is of a sort that in HSE06 is almost never as stable as charge +1, except in Ga-rich films with no In.", "r²SCAN": 0.11}, {"member": "cell 1, site 143", "note": "Its form is shallow in r²SCAN, and may ionise in a larger cell. Its form is of a sort that in HSE06 is almost never as stable as charge +1, except in Ga-rich films with no In.", "r²SCAN": -0.09}, {"member": "cell 2, site 126", "note": "Its form is shallow in r²SCAN, and may ionise in a larger cell. Its form lies over another that a wider search found at its site. Its form is of a sort that in HSE06 is almost never as stable as charge +1, except in Ga-rich films with no In.", "r²SCAN": -0.1}, {"member": "cell 2, site 126, from a later search", "note": "Its form is shallow in r²SCAN, and may ionise in a larger cell. Its form is of a sort that in HSE06 is almost never as stable as charge +1, except in Ga-rich films with no In.", "r²SCAN": -0.1}, {"member": "cell 2, site 155", "note": "Its form is shallow in r²SCAN, and may ionise in a larger cell. Its form lies over another that a wider search found at its site. Its form is of a sort that in HSE06 is almost never as stable as charge +1, except in Ga-rich films with no In.", "r²SCAN": -0.1}, {"member": "cell 2, site 161", "note": "Its form lies over another that a wider search found at its site. Its form is of a sort that in HSE06 is almost never as stable as charge +1, except in Ga-rich films with no In.", "r²SCAN": -0.15}, {"member": "cell 3, site 121", "note": "Its form is shallow in r²SCAN, and may ionise in a larger cell. Its form is of a sort that in HSE06 is almost never as stable as charge +1, except in Ga-rich films with no In. Its form relaxes to another structure in HSE06.", "r²SCAN": -0.01}, {"member": "cell 3, site 151", "note": "Its form is shallow in r²SCAN, and may ionise in a larger cell. Its form is of a sort that in HSE06 is almost never as stable as charge +1, except in Ga-rich films with no In. Its form relaxes to another structure in HSE06.", "r²SCAN": -0.05}, {"member": "cell 4, site 109", "note": "Its form is shallow in r²SCAN, and may ionise in a larger cell. Its form is of a sort that in HSE06 is almost never as stable as charge +1, except in Ga-rich films with no In.", "r²SCAN": 0.02}, {"member": "cell 4, site 117", "note": "Its form is shallow in r²SCAN, and may ionise in a larger cell. Its form is of a sort that in HSE06 is almost never as stable as charge +1, except in Ga-rich films with no In.", "r²SCAN": -0.11}, {"member": "cell 5, site 106", "note": "Its form is of a sort that in HSE06 is almost never as stable as charge +1, except in Ga-rich films with no In.", "r²SCAN": -0.02}, {"member": "cell 5, site 154", "note": "Its form is shallow in r²SCAN, and may ionise in a larger cell. Its form leaves a lasting rearrangement of the film. Its form is of a sort that in HSE06 is almost never as stable as charge +1, except in Ga-rich films with no In.", "r²SCAN": -0.1}, {"member": "cell 5, site 88", "note": "Its form is shallow in r²SCAN, and may ionise in a larger cell. Its form is of a sort that in HSE06 is almost never as stable as charge +1, except in Ga-rich films with no In.", "r²SCAN": -0.06}, {"member": "cell 6, site 119", "note": "Its form leaves a lasting rearrangement of the film. Its form lies over another that a wider search found at its site. Its form is of a sort that in HSE06 is almost never as stable as charge +1, except in Ga-rich films with no In.", "r²SCAN": 0.0}, {"member": "cell 6, site 119, from a later search", "note": "Its form is shallow in r²SCAN, and may ionise in a larger cell. Its form lies over another that a wider search found at its site. Its form is of a sort that in HSE06 is almost never as stable as charge +1, except in Ga-rich films with no In.", "r²SCAN": -0.09}, {"member": "cell 6, site 121", "note": "Its form is shallow in r²SCAN, and may ionise in a larger cell. Its form leaves a lasting rearrangement of the film. Its form lies over another that a wider search found at its site. Its form is of a sort that in HSE06 is almost never as stable as charge +1, except in Ga-rich films with no In.", "r²SCAN": -0.02}, {"member": "cell 6, site 121, from a later search", "note": "Its form is shallow in r²SCAN, and may ionise in a larger cell. Its form lies over another that a wider search found at its site. Its form is of a sort that in HSE06 is almost never as stable as charge +1, except in Ga-rich films with no In.", "r²SCAN": -0.08}, {"member": "cell 6, site 136", "note": "Its form is shallow in r²SCAN, and may ionise in a larger cell. Its form lies over another that a wider search found at its site. Its form is of a sort that in HSE06 is almost never as stable as charge +1, except in Ga-rich films with no In.", "r²SCAN": 0.12}, {"member": "cell 6, site 136, from a later search", "note": "Its form is shallow in r²SCAN, and may ionise in a larger cell. Its form is of a sort that in HSE06 is almost never as stable as charge +1, except in Ga-rich films with no In.", "r²SCAN": -0.06}, {"member": "cell 7, site 161", "note": "Its form is shallow in r²SCAN, and may ionise in a larger cell. Its form lies over another that a wider search found at its site. Its form is of a sort that in HSE06 is almost never as stable as charge +1, except in Ga-rich films with no In.", "r²SCAN": -0.02}, {"note": "Its form is shallow in r²SCAN, and may ionise in a larger cell. Its form is of a sort that in HSE06 is almost never as stable as charge +1, except in Ga-rich films with no In.", "r²SCAN": -0.15}, {"member": "cell 7, site 72", "note": "Its form is shallow in r²SCAN, and may ionise in a larger cell. Its form lies over another that a wider search found at its site. Its form is of a sort that in HSE06 is almost never as stable as charge +1, except in Ga-rich films with no In.", "r²SCAN": -0.15}, {"member": "cell 7, site 80", "note": "Its form leaves a lasting rearrangement of the film. Its form is of a sort that in HSE06 is almost never as stable as charge +1, except in Ga-rich films with no In. Its form relaxes to another structure in HSE06.", "r²SCAN": 0.06}]}, {"quantity": "the change from the perfect film in the number of the cell's O with an initial-state shift of over +0.8 eV at charge −1 (with two electrons trapped on metals)", "methods_and_checks": ["Plane-wave PAW DFT in VASP 6.6.1, with the potentials In_d, Ga_d_GW, Zn, O and H, at 450 eV, in a periodic amorphous cell of about 72 metal atoms, made self-consistent at the one k-point (¼, ¼, ¼). Each run begins with a rough one in PBEsol, which in a charged cell gives a BRMIX warning, as it starts from neutral atoms. Every run is a single point at a structure that r²SCAN relaxed in our DFT code, in a cell that a learned potential had quenched. A defect's structure is a minimum from a search about one site. It needn't be the lowest there, nor its charge the stable one. The cell has one defect for about 100 O, and a uniform background cancels any charge. Its O are matched to the perfect film's by the least movement, which also names any vacant site, and a distance from the defect is from the nearest of that site and its H. r²SCAN and LAK are meta-GGAs, and HSE06 is a screened hybrid. A shift is a core electron's binding energy, as XPS sees it, less its element's mean in the perfect cell. An initial-state shift has no hole, and is that of the depth of r²SCAN's 1s level, for the metals too. A shift with the hole comes from the cost in total energy of taking an electron from one atom's O 1s, In 3d, Ga 2p or Zn 2p shell and out of the cell, while the valence electrons relax, without spin, and the atoms and the other core electrons are held. That cost less the 1s level's depth is set against its mean over eight O, or two atoms of that metal, drawn at random from the perfect cell, and the difference is added to the initial-state shift. A defect's cell is aligned with the perfect one on the levels of the half of the atoms that lie furthest from the defect. The atoms described are any hydroxyl's O, the nearest metal to any H on metal and, where electrons are trapped, the nearby metal or pair of metals whose spheres gain most s electrons in r²SCAN. Beside an H, those must also match the metals that hold the electrons in our DFT code. If that leaves no O or no metal, the most changed one is added, which is that within 4 Å whose 1s level the defect moves most, up or down. In, Ga and Zn count as bonded to O within 2.65, 2.35 and 2.5 Å, and to H within 2.45, 2.2 and 2.25, and H to O within 1.3. An initial-state shift can have the wrong sign beside a defect: in our first 450 or so defects, r²SCAN's hole added 0.4 to 1.0 eV at a hydroxyl, and took 0.3 to 1.0 eV from a metal with trapped electrons, 0.2 ± 0.1 from a hydride's metal and 0.1 ± 0.2 from an O beside a vacancy. Beside a charged defect that was alone, with no free carriers, the shifts would be roughly 0.2 eV higher for each positive charge and lower for each negative one, which can be 100% of them, and that isn't added. The few drawn atoms leave the zero of the shifts with a hole unsure by about 0.04 eV, or 8% of a shift of 0.5 eV. In five defects' cells, a cutoff of 600 eV or four k-points moved r²SCAN's shifts by at most 0.01 eV, or 2% of their mean size. Between gases, such shifts were within about 5% of those of PySCF with all electrons, though each metal had only two or three gases. No larger cell was tried, and no second code has repeated a film. Against hydroxyls' measured O 1s shifts in eight crystalline hydroxides and oxyhydroxides, r²SCAN's were 14% (0.16 eV) off on average, mostly too small, which passes our bar of 25%. LAK's and HSE06's were 12% off. In amorphous InGaZnO₄, ZnGa₂O₄ and ZnAl₂O₄, seven separations of O 1s from a metal's line, less the same in that metal's own oxide, were 92% (0.23 eV) off in r²SCAN, which misses that bar, though the sources themselves scatter by 0.1 to 0.3 eV. The shifts of metal–metal bonds in GaSe and InSe had the right sign and were 33% too small, but are too few for a test. No shift at a vacancy or a hydride was checked."], "members": [{"member": "cell 1, site 112", "note": "Its form leaves a lasting rearrangement of the film. Its form lies over another that a wider search found at its site. Its form is of a sort that in HSE06 is almost never as stable as charge +1, except in Ga-rich films with no In.", "r²SCAN": 0.0}, {"member": "cell 1, site 112, from a later search", "note": "Its form is shallow in r²SCAN, and may ionise in a larger cell. Its form leaves a lasting rearrangement of the film. Its form is of a sort that in HSE06 is almost never as stable as charge +1, except in Ga-rich films with no In.", "r²SCAN": 0.0}, {"member": "cell 1, site 117", "note": "Its form leaves a lasting rearrangement of the film. Its form is of a sort that in HSE06 is almost never as stable as charge +1, except in Ga-rich films with no In.", "r²SCAN": 0.0}, {"member": "cell 1, site 143", "note": "Its form is shallow in r²SCAN, and may ionise in a larger cell. Its form is of a sort that in HSE06 is almost never as stable as charge +1, except in Ga-rich films with no In.", "r²SCAN": 0.0}, {"member": "cell 2, site 126", "note": "Its form is shallow in r²SCAN, and may ionise in a larger cell. Its form lies over another that a wider search found at its site. Its form is of a sort that in HSE06 is almost never as stable as charge +1, except in Ga-rich films with no In.", "r²SCAN": 1.0}, {"member": "cell 2, site 126, from a later search", "note": "Its form is shallow in r²SCAN, and may ionise in a larger cell. Its form is of a sort that in HSE06 is almost never as stable as charge +1, except in Ga-rich films with no In.", "r²SCAN": 0.0}, {"member": "cell 2, site 155", "note": "Its form is shallow in r²SCAN, and may ionise in a larger cell. Its form lies over another that a wider search found at its site. Its form is of a sort that in HSE06 is almost never as stable as charge +1, except in Ga-rich films with no In.", "r²SCAN": 0.0}, {"member": "cell 2, site 161", "note": "Its form lies over another that a wider search found at its site. Its form is of a sort that in HSE06 is almost never as stable as charge +1, except in Ga-rich films with no In.", "r²SCAN": 0.0}, {"member": "cell 3, site 121", "note": "Its form is shallow in r²SCAN, and may ionise in a larger cell. Its form is of a sort that in HSE06 is almost never as stable as charge +1, except in Ga-rich films with no In. Its form relaxes to another structure in HSE06.", "r²SCAN": 0.0}, {"member": "cell 3, site 151", "note": "Its form is shallow in r²SCAN, and may ionise in a larger cell. Its form is of a sort that in HSE06 is almost never as stable as charge +1, except in Ga-rich films with no In. Its form relaxes to another structure in HSE06.", "r²SCAN": 0.0}, {"member": "cell 4, site 109", "note": "Its form is shallow in r²SCAN, and may ionise in a larger cell. Its form is of a sort that in HSE06 is almost never as stable as charge +1, except in Ga-rich films with no In.", "r²SCAN": 1.0}, {"member": "cell 4, site 117", "note": "Its form is shallow in r²SCAN, and may ionise in a larger cell. Its form is of a sort that in HSE06 is almost never as stable as charge +1, except in Ga-rich films with no In.", "r²SCAN": -1.0}, {"member": "cell 5, site 106", "note": "Its form is of a sort that in HSE06 is almost never as stable as charge +1, except in Ga-rich films with no In.", "r²SCAN": 0.0}, {"member": "cell 5, site 154", "note": "Its form is shallow in r²SCAN, and may ionise in a larger cell. Its form leaves a lasting rearrangement of the film. Its form is of a sort that in HSE06 is almost never as stable as charge +1, except in Ga-rich films with no In.", "r²SCAN": 0.0}, {"member": "cell 5, site 88", "note": "Its form is shallow in r²SCAN, and may ionise in a larger cell. Its form is of a sort that in HSE06 is almost never as stable as charge +1, except in Ga-rich films with no In.", "r²SCAN": 0.0}, {"member": "cell 6, site 119", "note": "Its form leaves a lasting rearrangement of the film. Its form lies over another that a wider search found at its site. Its form is of a sort that in HSE06 is almost never as stable as charge +1, except in Ga-rich films with no In.", "r²SCAN": 0.0}, {"member": "cell 6, site 119, from a later search", "note": "Its form is shallow in r²SCAN, and may ionise in a larger cell. Its form lies over another that a wider search found at its site. Its form is of a sort that in HSE06 is almost never as stable as charge +1, except in Ga-rich films with no In.", "r²SCAN": 0.0}, {"member": "cell 6, site 121", "note": "Its form is shallow in r²SCAN, and may ionise in a larger cell. Its form leaves a lasting rearrangement of the film. Its form lies over another that a wider search found at its site. Its form is of a sort that in HSE06 is almost never as stable as charge +1, except in Ga-rich films with no In.", "r²SCAN": -1.0}, {"member": "cell 6, site 121, from a later search", "note": "Its form is shallow in r²SCAN, and may ionise in a larger cell. Its form lies over another that a wider search found at its site. Its form is of a sort that in HSE06 is almost never as stable as charge +1, except in Ga-rich films with no In.", "r²SCAN": 0.0}, {"member": "cell 6, site 136", "note": "Its form is shallow in r²SCAN, and may ionise in a larger cell. Its form lies over another that a wider search found at its site. Its form is of a sort that in HSE06 is almost never as stable as charge +1, except in Ga-rich films with no In.", "r²SCAN": 1.0}, {"member": "cell 6, site 136, from a later search", "note": "Its form is shallow in r²SCAN, and may ionise in a larger cell. Its form is of a sort that in HSE06 is almost never as stable as charge +1, except in Ga-rich films with no In.", "r²SCAN": -1.0}, {"member": "cell 7, site 161", "note": "Its form is shallow in r²SCAN, and may ionise in a larger cell. Its form lies over another that a wider search found at its site. Its form is of a sort that in HSE06 is almost never as stable as charge +1, except in Ga-rich films with no In.", "r²SCAN": 0.0}, {"note": "Its form is shallow in r²SCAN, and may ionise in a larger cell. Its form is of a sort that in HSE06 is almost never as stable as charge +1, except in Ga-rich films with no In.", "r²SCAN": 0.0}, {"member": "cell 7, site 72", "note": "Its form is shallow in r²SCAN, and may ionise in a larger cell. Its form lies over another that a wider search found at its site. Its form is of a sort that in HSE06 is almost never as stable as charge +1, except in Ga-rich films with no In.", "r²SCAN": 0.0}, {"member": "cell 7, site 80", "note": "Its form leaves a lasting rearrangement of the film. Its form is of a sort that in HSE06 is almost never as stable as charge +1, except in Ga-rich films with no In. Its form relaxes to another structure in HSE06.", "r²SCAN": 1.0}]}, {"quantity": "the change from the perfect film in the mean initial-state shift of the O within 4 Å of the defect at charge +1, in eV", "methods_and_checks": ["Plane-wave PAW DFT in VASP 6.6.1, with the potentials In_d, Ga_d_GW, Zn, O and H, at 450 eV, in a periodic amorphous cell of about 72 metal atoms, made self-consistent at the one k-point (¼, ¼, ¼). Each run begins with a rough one in PBEsol, which in a charged cell gives a BRMIX warning, as it starts from neutral atoms. Every run is a single point at a structure that r²SCAN relaxed in our DFT code, in a cell that a learned potential had quenched. A defect's structure is a minimum from a search about one site. It needn't be the lowest there, nor its charge the stable one. The cell has one defect for about 100 O, and a uniform background cancels any charge. Its O are matched to the perfect film's by the least movement, which also names any vacant site, and a distance from the defect is from the nearest of that site and its H. r²SCAN and LAK are meta-GGAs, and HSE06 is a screened hybrid. A shift is a core electron's binding energy, as XPS sees it, less its element's mean in the perfect cell. An initial-state shift has no hole, and is that of the depth of r²SCAN's 1s level, for the metals too. A shift with the hole comes from the cost in total energy of taking an electron from one atom's O 1s, In 3d, Ga 2p or Zn 2p shell and out of the cell, while the valence electrons relax, without spin, and the atoms and the other core electrons are held. That cost less the 1s level's depth is set against its mean over eight O, or two atoms of that metal, drawn at random from the perfect cell, and the difference is added to the initial-state shift. A defect's cell is aligned with the perfect one on the levels of the half of the atoms that lie furthest from the defect. The atoms described are any hydroxyl's O, the nearest metal to any H on metal and, where electrons are trapped, the nearby metal or pair of metals whose spheres gain most s electrons in r²SCAN. Beside an H, those must also match the metals that hold the electrons in our DFT code. If that leaves no O or no metal, the most changed one is added, which is that within 4 Å whose 1s level the defect moves most, up or down. In, Ga and Zn count as bonded to O within 2.65, 2.35 and 2.5 Å, and to H within 2.45, 2.2 and 2.25, and H to O within 1.3. An initial-state shift can have the wrong sign beside a defect: in our first 450 or so defects, r²SCAN's hole added 0.4 to 1.0 eV at a hydroxyl, and took 0.3 to 1.0 eV from a metal with trapped electrons, 0.2 ± 0.1 from a hydride's metal and 0.1 ± 0.2 from an O beside a vacancy. Beside a charged defect that was alone, with no free carriers, the shifts would be roughly 0.2 eV higher for each positive charge and lower for each negative one, which can be 100% of them, and that isn't added. The few drawn atoms leave the zero of the shifts with a hole unsure by about 0.04 eV, or 8% of a shift of 0.5 eV. In five defects' cells, a cutoff of 600 eV or four k-points moved r²SCAN's shifts by at most 0.01 eV, or 2% of their mean size. Between gases, such shifts were within about 5% of those of PySCF with all electrons, though each metal had only two or three gases. No larger cell was tried, and no second code has repeated a film. Against hydroxyls' measured O 1s shifts in eight crystalline hydroxides and oxyhydroxides, r²SCAN's were 14% (0.16 eV) off on average, mostly too small, which passes our bar of 25%. LAK's and HSE06's were 12% off. In amorphous InGaZnO₄, ZnGa₂O₄ and ZnAl₂O₄, seven separations of O 1s from a metal's line, less the same in that metal's own oxide, were 92% (0.23 eV) off in r²SCAN, which misses that bar, though the sources themselves scatter by 0.1 to 0.3 eV. The shifts of metal–metal bonds in GaSe and InSe had the right sign and were 33% too small, but are too few for a test. No shift at a vacancy or a hydride was checked."], "members": [{"member": "cell 1, site 112", "r²SCAN": 0.1}, {"member": "cell 1, site 117", "r²SCAN": 0.11}, {"member": "cell 1, site 143", "r²SCAN": 0.0}, {"member": "cell 2, site 126", "r²SCAN": -0.03}, {"member": "cell 2, site 155", "r²SCAN": 0.14}, {"member": "cell 2, site 161", "r²SCAN": 0.01}, {"member": "cell 3, site 121", "r²SCAN": 0.16}, {"member": "cell 3, site 135"}, {"member": "cell 3, site 151", "r²SCAN": 0.15}, {"member": "cell 4, site 109", "r²SCAN": 0.03}, {"member": "cell 4, site 117", "r²SCAN": 0.18}, {"member": "cell 4, site 84", "r²SCAN": 0.24}, {"member": "cell 5, site 106", "r²SCAN": 0.13}, {"member": "cell 5, site 154", "r²SCAN": 0.22}, {"member": "cell 5, site 88", "r²SCAN": 0.13}, {"member": "cell 6, site 119", "r²SCAN": 0.15}, {"member": "cell 6, site 121", "note": "Its form leaves a lasting rearrangement of the film.", "r²SCAN": 0.17}, {"member": "cell 6, site 136", "r²SCAN": 0.01}, {"member": "cell 7, site 161", "r²SCAN": 0.15}, {"member": "cell 7, site 72", "note": "Its form leaves a lasting rearrangement of the film.", "r²SCAN": 0.06}, {"member": "cell 7, site 80", "r²SCAN": 0.12}]}, {"quantity": "the change from the perfect film in the number of the cell's O with an initial-state shift of over +0.8 eV at charge +1", "methods_and_checks": ["Plane-wave PAW DFT in VASP 6.6.1, with the potentials In_d, Ga_d_GW, Zn, O and H, at 450 eV, in a periodic amorphous cell of about 72 metal atoms, made self-consistent at the one k-point (¼, ¼, ¼). Each run begins with a rough one in PBEsol, which in a charged cell gives a BRMIX warning, as it starts from neutral atoms. Every run is a single point at a structure that r²SCAN relaxed in our DFT code, in a cell that a learned potential had quenched. A defect's structure is a minimum from a search about one site. It needn't be the lowest there, nor its charge the stable one. The cell has one defect for about 100 O, and a uniform background cancels any charge. Its O are matched to the perfect film's by the least movement, which also names any vacant site, and a distance from the defect is from the nearest of that site and its H. r²SCAN and LAK are meta-GGAs, and HSE06 is a screened hybrid. A shift is a core electron's binding energy, as XPS sees it, less its element's mean in the perfect cell. An initial-state shift has no hole, and is that of the depth of r²SCAN's 1s level, for the metals too. A shift with the hole comes from the cost in total energy of taking an electron from one atom's O 1s, In 3d, Ga 2p or Zn 2p shell and out of the cell, while the valence electrons relax, without spin, and the atoms and the other core electrons are held. That cost less the 1s level's depth is set against its mean over eight O, or two atoms of that metal, drawn at random from the perfect cell, and the difference is added to the initial-state shift. A defect's cell is aligned with the perfect one on the levels of the half of the atoms that lie furthest from the defect. The atoms described are any hydroxyl's O, the nearest metal to any H on metal and, where electrons are trapped, the nearby metal or pair of metals whose spheres gain most s electrons in r²SCAN. Beside an H, those must also match the metals that hold the electrons in our DFT code. If that leaves no O or no metal, the most changed one is added, which is that within 4 Å whose 1s level the defect moves most, up or down. In, Ga and Zn count as bonded to O within 2.65, 2.35 and 2.5 Å, and to H within 2.45, 2.2 and 2.25, and H to O within 1.3. An initial-state shift can have the wrong sign beside a defect: in our first 450 or so defects, r²SCAN's hole added 0.4 to 1.0 eV at a hydroxyl, and took 0.3 to 1.0 eV from a metal with trapped electrons, 0.2 ± 0.1 from a hydride's metal and 0.1 ± 0.2 from an O beside a vacancy. Beside a charged defect that was alone, with no free carriers, the shifts would be roughly 0.2 eV higher for each positive charge and lower for each negative one, which can be 100% of them, and that isn't added. The few drawn atoms leave the zero of the shifts with a hole unsure by about 0.04 eV, or 8% of a shift of 0.5 eV. In five defects' cells, a cutoff of 600 eV or four k-points moved r²SCAN's shifts by at most 0.01 eV, or 2% of their mean size. Between gases, such shifts were within about 5% of those of PySCF with all electrons, though each metal had only two or three gases. No larger cell was tried, and no second code has repeated a film. Against hydroxyls' measured O 1s shifts in eight crystalline hydroxides and oxyhydroxides, r²SCAN's were 14% (0.16 eV) off on average, mostly too small, which passes our bar of 25%. LAK's and HSE06's were 12% off. In amorphous InGaZnO₄, ZnGa₂O₄ and ZnAl₂O₄, seven separations of O 1s from a metal's line, less the same in that metal's own oxide, were 92% (0.23 eV) off in r²SCAN, which misses that bar, though the sources themselves scatter by 0.1 to 0.3 eV. The shifts of metal–metal bonds in GaSe and InSe had the right sign and were 33% too small, but are too few for a test. No shift at a vacancy or a hydride was checked."], "members": [{"member": "cell 1, site 112", "r²SCAN": 0.0}, {"member": "cell 1, site 117", "r²SCAN": 0.0}, {"member": "cell 1, site 143", "r²SCAN": 0.0}, {"member": "cell 2, site 126", "r²SCAN": 1.0}, {"member": "cell 2, site 155", "r²SCAN": 2.0}, {"member": "cell 2, site 161", "r²SCAN": 3.0}, {"member": "cell 3, site 121", "r²SCAN": 0.0}, {"member": "cell 3, site 135", "r²SCAN": 0.0}, {"member": "cell 3, site 151", "r²SCAN": 0.0}, {"member": "cell 4, site 109", "r²SCAN": 0.0}, {"member": "cell 4, site 117", "r²SCAN": 0.0}, {"member": "cell 4, site 84", "r²SCAN": 3.0}, {"member": "cell 5, site 106", "r²SCAN": 0.0}, {"member": "cell 5, site 154", "r²SCAN": 1.0}, {"member": "cell 5, site 88", "r²SCAN": 0.0}, {"member": "cell 6, site 119", "r²SCAN": 1.0}, {"member": "cell 6, site 121", "note": "Its form leaves a lasting rearrangement of the film.", "r²SCAN": -1.0}, {"member": "cell 6, site 136", "r²SCAN": 0.0}, {"member": "cell 7, site 161", "r²SCAN": 1.0}, {"member": "cell 7, site 72", "note": "Its form leaves a lasting rearrangement of the film.", "r²SCAN": 0.0}, {"member": "cell 7, site 80", "r²SCAN": 0.0}]}, {"quantity": "the Ga 2p shift of a metal with a share of the trapped electrons at charge −1 (with two electrons trapped on metals), with the hole, in eV", "methods_and_checks": ["Plane-wave PAW DFT in VASP 6.6.1, with the potentials In_d, Ga_d_GW, Zn, O and H, at 450 eV, in a periodic amorphous cell of about 72 metal atoms, made self-consistent at the one k-point (¼, ¼, ¼). Each run begins with a rough one in PBEsol, which in a charged cell gives a BRMIX warning, as it starts from neutral atoms. Every run is a single point at a structure that r²SCAN relaxed in our DFT code, in a cell that a learned potential had quenched. A defect's structure is a minimum from a search about one site. It needn't be the lowest there, nor its charge the stable one. The cell has one defect for about 100 O, and a uniform background cancels any charge. Its O are matched to the perfect film's by the least movement, which also names any vacant site, and a distance from the defect is from the nearest of that site and its H. r²SCAN and LAK are meta-GGAs, and HSE06 is a screened hybrid. A shift is a core electron's binding energy, as XPS sees it, less its element's mean in the perfect cell. An initial-state shift has no hole, and is that of the depth of r²SCAN's 1s level, for the metals too. A shift with the hole comes from the cost in total energy of taking an electron from one atom's O 1s, In 3d, Ga 2p or Zn 2p shell and out of the cell, while the valence electrons relax, without spin, and the atoms and the other core electrons are held. That cost less the 1s level's depth is set against its mean over eight O, or two atoms of that metal, drawn at random from the perfect cell, and the difference is added to the initial-state shift. A defect's cell is aligned with the perfect one on the levels of the half of the atoms that lie furthest from the defect. The atoms described are any hydroxyl's O, the nearest metal to any H on metal and, where electrons are trapped, the nearby metal or pair of metals whose spheres gain most s electrons in r²SCAN. Beside an H, those must also match the metals that hold the electrons in our DFT code. If that leaves no O or no metal, the most changed one is added, which is that within 4 Å whose 1s level the defect moves most, up or down. In, Ga and Zn count as bonded to O within 2.65, 2.35 and 2.5 Å, and to H within 2.45, 2.2 and 2.25, and H to O within 1.3. An initial-state shift can have the wrong sign beside a defect: in our first 450 or so defects, r²SCAN's hole added 0.4 to 1.0 eV at a hydroxyl, and took 0.3 to 1.0 eV from a metal with trapped electrons, 0.2 ± 0.1 from a hydride's metal and 0.1 ± 0.2 from an O beside a vacancy. Beside a charged defect that was alone, with no free carriers, the shifts would be roughly 0.2 eV higher for each positive charge and lower for each negative one, which can be 100% of them, and that isn't added. The few drawn atoms leave the zero of the shifts with a hole unsure by about 0.04 eV, or 8% of a shift of 0.5 eV. In five defects' cells, a cutoff of 600 eV or four k-points moved r²SCAN's shifts by at most 0.01 eV, or 2% of their mean size. Between gases, such shifts were within about 5% of those of PySCF with all electrons, though each metal had only two or three gases. No larger cell was tried, and no second code has repeated a film. Against hydroxyls' measured O 1s shifts in eight crystalline hydroxides and oxyhydroxides, r²SCAN's were 14% (0.16 eV) off on average, mostly too small, which passes our bar of 25%. LAK's and HSE06's were 12% off. In amorphous InGaZnO₄, ZnGa₂O₄ and ZnAl₂O₄, seven separations of O 1s from a metal's line, less the same in that metal's own oxide, were 92% (0.23 eV) off in r²SCAN, which misses that bar, though the sources themselves scatter by 0.1 to 0.3 eV. The shifts of metal–metal bonds in GaSe and InSe had the right sign and were 33% too small, but are too few for a test. No shift at a vacancy or a hydride was checked."], "members": [{"member": "cell 1, site 112, Ga 34 (3 O)", "note": "Its form leaves a lasting rearrangement of the film. Its form lies over another that a wider search found at its site. Its form is of a sort that in HSE06 is almost never as stable as charge +1, except in Ga-rich films with no In.", "LAK": -0.29, "HSE06": -0.24}, {"member": "cell 5, site 106, Ga 26 (3 O)", "note": "Its form is of a sort that in HSE06 is almost never as stable as charge +1, except in Ga-rich films with no In.", "r²SCAN": -0.39, "LAK": -0.43, "HSE06": -0.43}, {"member": "cell 6, site 121, from a later search, Ga 27 (4 O)", "note": "Its form is shallow in r²SCAN, and may ionise in a larger cell. Its form lies over another that a wider search found at its site. Its form is of a sort that in HSE06 is almost never as stable as charge +1, except in Ga-rich films with no In.", "r²SCAN": -0.57, "LAK": -0.62, "HSE06": -0.6}, {"member": "cell 6, site 136, Ga 30 (3 O)", "note": "Its form is shallow in r²SCAN, and may ionise in a larger cell. Its form lies over another that a wider search found at its site. Its form is of a sort that in HSE06 is almost never as stable as charge +1, except in Ga-rich films with no In.", "r²SCAN": -0.65, "LAK": -0.74, "HSE06": -0.73}, {"note": "Its form is shallow in r²SCAN, and may ionise in a larger cell. Its form lies over another that a wider search found at its site. Its form is of a sort that in HSE06 is almost never as stable as charge +1, except in Ga-rich films with no In.", "r²SCAN": -0.89, "LAK": -0.99, "HSE06": -1.02}, {"member": "cell 7, site 72, Ga 31 (3 O)", "note": "Its form is shallow in r²SCAN, and may ionise in a larger cell. Its form lies over another that a wider search found at its site. Its form is of a sort that in HSE06 is almost never as stable as charge +1, except in Ga-rich films with no In.", "r²SCAN": -0.87, "LAK": -0.91, "HSE06": -0.96}]}, {"quantity": "the In 3d shift of a metal with a share of the trapped electrons at charge −1 (with two electrons trapped on metals), with the hole, in eV", "methods_and_checks": ["Plane-wave PAW DFT in VASP 6.6.1, with the potentials In_d, Ga_d_GW, Zn, O and H, at 450 eV, in a periodic amorphous cell of about 72 metal atoms, made self-consistent at the one k-point (¼, ¼, ¼). Each run begins with a rough one in PBEsol, which in a charged cell gives a BRMIX warning, as it starts from neutral atoms. Every run is a single point at a structure that r²SCAN relaxed in our DFT code, in a cell that a learned potential had quenched. A defect's structure is a minimum from a search about one site. It needn't be the lowest there, nor its charge the stable one. The cell has one defect for about 100 O, and a uniform background cancels any charge. Its O are matched to the perfect film's by the least movement, which also names any vacant site, and a distance from the defect is from the nearest of that site and its H. r²SCAN and LAK are meta-GGAs, and HSE06 is a screened hybrid. A shift is a core electron's binding energy, as XPS sees it, less its element's mean in the perfect cell. An initial-state shift has no hole, and is that of the depth of r²SCAN's 1s level, for the metals too. A shift with the hole comes from the cost in total energy of taking an electron from one atom's O 1s, In 3d, Ga 2p or Zn 2p shell and out of the cell, while the valence electrons relax, without spin, and the atoms and the other core electrons are held. That cost less the 1s level's depth is set against its mean over eight O, or two atoms of that metal, drawn at random from the perfect cell, and the difference is added to the initial-state shift. A defect's cell is aligned with the perfect one on the levels of the half of the atoms that lie furthest from the defect. The atoms described are any hydroxyl's O, the nearest metal to any H on metal and, where electrons are trapped, the nearby metal or pair of metals whose spheres gain most s electrons in r²SCAN. Beside an H, those must also match the metals that hold the electrons in our DFT code. If that leaves no O or no metal, the most changed one is added, which is that within 4 Å whose 1s level the defect moves most, up or down. In, Ga and Zn count as bonded to O within 2.65, 2.35 and 2.5 Å, and to H within 2.45, 2.2 and 2.25, and H to O within 1.3. An initial-state shift can have the wrong sign beside a defect: in our first 450 or so defects, r²SCAN's hole added 0.4 to 1.0 eV at a hydroxyl, and took 0.3 to 1.0 eV from a metal with trapped electrons, 0.2 ± 0.1 from a hydride's metal and 0.1 ± 0.2 from an O beside a vacancy. Beside a charged defect that was alone, with no free carriers, the shifts would be roughly 0.2 eV higher for each positive charge and lower for each negative one, which can be 100% of them, and that isn't added. The few drawn atoms leave the zero of the shifts with a hole unsure by about 0.04 eV, or 8% of a shift of 0.5 eV. In five defects' cells, a cutoff of 600 eV or four k-points moved r²SCAN's shifts by at most 0.01 eV, or 2% of their mean size. Between gases, such shifts were within about 5% of those of PySCF with all electrons, though each metal had only two or three gases. No larger cell was tried, and no second code has repeated a film. Against hydroxyls' measured O 1s shifts in eight crystalline hydroxides and oxyhydroxides, r²SCAN's were 14% (0.16 eV) off on average, mostly too small, which passes our bar of 25%. LAK's and HSE06's were 12% off. In amorphous InGaZnO₄, ZnGa₂O₄ and ZnAl₂O₄, seven separations of O 1s from a metal's line, less the same in that metal's own oxide, were 92% (0.23 eV) off in r²SCAN, which misses that bar, though the sources themselves scatter by 0.1 to 0.3 eV. The shifts of metal–metal bonds in GaSe and InSe had the right sign and were 33% too small, but are too few for a test. No shift at a vacancy or a hydride was checked."], "members": [{"member": "cell 1, site 112, In 3 (4 O)", "note": "Its form leaves a lasting rearrangement of the film. Its form lies over another that a wider search found at its site. Its form is of a sort that in HSE06 is almost never as stable as charge +1, except in Ga-rich films with no In.", "r²SCAN": 0.09, "LAK": 0.08, "HSE06": 0.09}, {"member": "cell 1, site 112, from a later search, In 9 (3 O and 1 H)", "note": "Its form is shallow in r²SCAN, and may ionise in a larger cell. Its form leaves a lasting rearrangement of the film. Its form is of a sort that in HSE06 is almost never as stable as charge +1, except in Ga-rich films with no In.", "r²SCAN": -0.47, "LAK": -0.45, "HSE06": -0.52}, {"note": "Its form leaves a lasting rearrangement of the film. Its form is of a sort that in HSE06 is almost never as stable as charge +1, except in Ga-rich films with no In.", "r²SCAN": -0.13, "LAK": -0.14, "HSE06": -0.12}, {"note": "Its form leaves a lasting rearrangement of the film. Its form is of a sort that in HSE06 is almost never as stable as charge +1, except in Ga-rich films with no In.", "r²SCAN": -0.37, "LAK": -0.42, "HSE06": -0.37}, {"member": "cell 1, site 143, In 17 (4 O)", "note": "Its form is shallow in r²SCAN, and may ionise in a larger cell. Its form is of a sort that in HSE06 is almost never as stable as charge +1, except in Ga-rich films with no In.", "r²SCAN": -0.33, "LAK": -0.41, "HSE06": -0.34}, {"member": "cell 1, site 143, In 22 (4 O)", "note": "Its form is shallow in r²SCAN, and may ionise in a larger cell. Its form is of a sort that in HSE06 is almost never as stable as charge +1, except in Ga-rich films with no In.", "r²SCAN": -0.27, "LAK": -0.29, "HSE06": -0.28}, {"member": "cell 2, site 126, In 15 (4 O)", "note": "Its form is shallow in r²SCAN, and may ionise in a larger cell. Its form lies over another that a wider search found at its site. Its form is of a sort that in HSE06 is almost never as stable as charge +1, except in Ga-rich films with no In.", "r²SCAN": -0.43, "LAK": -0.46, "HSE06": -0.52}, {"member": "cell 2, site 126, from a later search, In 8 (3 O)", "note": "Its form is shallow in r²SCAN, and may ionise in a larger cell. Its form is of a sort that in HSE06 is almost never as stable as charge +1, except in Ga-rich films with no In.", "r²SCAN": -0.65, "LAK": -0.7, "HSE06": -0.73}, {"member": "cell 2, site 155, In 14 (4 O and 1 H)", "note": "Its form is shallow in r²SCAN, and may ionise in a larger cell. Its form lies over another that a wider search found at its site. Its form is of a sort that in HSE06 is almost never as stable as charge +1, except in Ga-rich films with no In.", "r²SCAN": -0.11, "LAK": -0.11, "HSE06": -0.18}, {"note": "Its form lies over another that a wider search found at its site. Its form is of a sort that in HSE06 is almost never as stable as charge +1, except in Ga-rich films with no In.", "r²SCAN": -0.1, "LAK": -0.12, "HSE06": -0.13}, {"member": "cell 3, site 121, In 22 (3 O)", "note": "Its form is shallow in r²SCAN, and may ionise in a larger cell. Its form is of a sort that in HSE06 is almost never as stable as charge +1, except in Ga-rich films with no In. Its form relaxes to another structure in HSE06.", "r²SCAN": -0.42, "LAK": -0.44, "HSE06": -0.47}, {"member": "cell 3, site 121, In 8 (5 O)", "note": "Its form is shallow in r²SCAN, and may ionise in a larger cell. Its form is of a sort that in HSE06 is almost never as stable as charge +1, except in Ga-rich films with no In. Its form relaxes to another structure in HSE06.", "r²SCAN": -0.46, "LAK": -0.49, "HSE06": -0.52}, {"member": "cell 3, site 151, In 21 (4 O)", "note": "Its form is shallow in r²SCAN, and may ionise in a larger cell. Its form is of a sort that in HSE06 is almost never as stable as charge +1, except in Ga-rich films with no In. Its form relaxes to another structure in HSE06.", "r²SCAN": -0.92, "LAK": -0.95, "HSE06": -1.04}, {"member": "cell 4, site 109, In 16 (5 O)", "note": "Its form is shallow in r²SCAN, and may ionise in a larger cell. Its form is of a sort that in HSE06 is almost never as stable as charge +1, except in Ga-rich films with no In.", "r²SCAN": -1.12, "LAK": -1.15, "HSE06": -1.33}, {"note": "Its form is shallow in r²SCAN, and may ionise in a larger cell. Its form is of a sort that in HSE06 is almost never as stable as charge +1, except in Ga-rich films with no In.", "r²SCAN": -0.52, "LAK": -0.48, "HSE06": -0.57}, {"member": "cell 5, site 106, In 10 (4 O)", "note": "Its form is of a sort that in HSE06 is almost never as stable as charge +1, except in Ga-rich films with no In.", "r²SCAN": -0.35, "LAK": -0.35, "HSE06": -0.4}, {"member": "cell 5, site 154, In 9 (4 O)", "note": "Its form is shallow in r²SCAN, and may ionise in a larger cell. Its form leaves a lasting rearrangement of the film. Its form is of a sort that in HSE06 is almost never as stable as charge +1, except in Ga-rich films with no In.", "r²SCAN": -0.59, "LAK": -0.61, "HSE06": -0.7}, {"member": "cell 5, site 88, In 19 (4 O)", "note": "Its form is shallow in r²SCAN, and may ionise in a larger cell. Its form is of a sort that in HSE06 is almost never as stable as charge +1, except in Ga-rich films with no In.", "r²SCAN": -0.59, "LAK": -0.6, "HSE06": -0.62}, {"member": "cell 6, site 119, In 17 (4 O)", "note": "Its form leaves a lasting rearrangement of the film. Its form lies over another that a wider search found at its site. Its form is of a sort that in HSE06 is almost never as stable as charge +1, except in Ga-rich films with no In.", "r²SCAN": -0.07, "LAK": -0.08, "HSE06": -0.11}, {"member": "cell 6, site 119, from a later search, In 10 (4 O)", "note": "Its form is shallow in r²SCAN, and may ionise in a larger cell. Its form lies over another that a wider search found at its site. Its form is of a sort that in HSE06 is almost never as stable as charge +1, except in Ga-rich films with no In.", "r²SCAN": -0.63, "LAK": -0.62, "HSE06": -0.75}, {"member": "cell 6, site 121, In 1 (4 O)", "note": "Its form is shallow in r²SCAN, and may ionise in a larger cell. Its form leaves a lasting rearrangement of the film. Its form lies over another that a wider search found at its site. Its form is of a sort that in HSE06 is almost never as stable as charge +1, except in Ga-rich films with no In.", "r²SCAN": -0.28, "LAK": -0.33, "HSE06": -0.39}, {"member": "cell 6, site 121, from a later search, In 1 (4 O)", "note": "Its form is shallow in r²SCAN, and may ionise in a larger cell. Its form lies over another that a wider search found at its site. Its form is of a sort that in HSE06 is almost never as stable as charge +1, except in Ga-rich films with no In.", "r²SCAN": -0.36, "LAK": -0.36, "HSE06": -0.44}, {"member": "cell 6, site 136, from a later search, In 14 (3 O)", "note": "Its form is shallow in r²SCAN, and may ionise in a larger cell. Its form is of a sort that in HSE06 is almost never as stable as charge +1, except in Ga-rich films with no In.", "r²SCAN": -0.16, "LAK": -0.15, "HSE06": -0.2}, {"note": "Its form is shallow in r²SCAN, and may ionise in a larger cell. Its form is of a sort that in HSE06 is almost never as stable as charge +1, except in Ga-rich films with no In.", "r²SCAN": -0.75, "LAK": -0.81, "HSE06": -0.8}, {"note": "Its form is shallow in r²SCAN, and may ionise in a larger cell. Its form is of a sort that in HSE06 is almost never as stable as charge +1, except in Ga-rich films with no In.", "r²SCAN": -0.57, "LAK": -0.58, "HSE06": -0.61}, {"member": "cell 7, site 80, In 16 (5 O)", "note": "Its form leaves a lasting rearrangement of the film. Its form is of a sort that in HSE06 is almost never as stable as charge +1, except in Ga-rich films with no In. Its form relaxes to another structure in HSE06.", "LAK": -0.22, "HSE06": -0.25}, {"member": "cell 7, site 80, In 4 (4 O)", "note": "Its form leaves a lasting rearrangement of the film. Its form is of a sort that in HSE06 is almost never as stable as charge +1, except in Ga-rich films with no In. Its form relaxes to another structure in HSE06.", "r²SCAN": -0.11, "LAK": -0.11, "HSE06": -0.1}]}, {"quantity": "the In 3d shift of the nearest metal to an H on metal at charge +1, with the hole, in eV", "methods_and_checks": ["Plane-wave PAW DFT in VASP 6.6.1, with the potentials In_d, Ga_d_GW, Zn, O and H, at 450 eV, in a periodic amorphous cell of about 72 metal atoms, made self-consistent at the one k-point (¼, ¼, ¼). Each run begins with a rough one in PBEsol, which in a charged cell gives a BRMIX warning, as it starts from neutral atoms. Every run is a single point at a structure that r²SCAN relaxed in our DFT code, in a cell that a learned potential had quenched. A defect's structure is a minimum from a search about one site. It needn't be the lowest there, nor its charge the stable one. The cell has one defect for about 100 O, and a uniform background cancels any charge. Its O are matched to the perfect film's by the least movement, which also names any vacant site, and a distance from the defect is from the nearest of that site and its H. r²SCAN and LAK are meta-GGAs, and HSE06 is a screened hybrid. A shift is a core electron's binding energy, as XPS sees it, less its element's mean in the perfect cell. An initial-state shift has no hole, and is that of the depth of r²SCAN's 1s level, for the metals too. A shift with the hole comes from the cost in total energy of taking an electron from one atom's O 1s, In 3d, Ga 2p or Zn 2p shell and out of the cell, while the valence electrons relax, without spin, and the atoms and the other core electrons are held. That cost less the 1s level's depth is set against its mean over eight O, or two atoms of that metal, drawn at random from the perfect cell, and the difference is added to the initial-state shift. A defect's cell is aligned with the perfect one on the levels of the half of the atoms that lie furthest from the defect. The atoms described are any hydroxyl's O, the nearest metal to any H on metal and, where electrons are trapped, the nearby metal or pair of metals whose spheres gain most s electrons in r²SCAN. Beside an H, those must also match the metals that hold the electrons in our DFT code. If that leaves no O or no metal, the most changed one is added, which is that within 4 Å whose 1s level the defect moves most, up or down. In, Ga and Zn count as bonded to O within 2.65, 2.35 and 2.5 Å, and to H within 2.45, 2.2 and 2.25, and H to O within 1.3. An initial-state shift can have the wrong sign beside a defect: in our first 450 or so defects, r²SCAN's hole added 0.4 to 1.0 eV at a hydroxyl, and took 0.3 to 1.0 eV from a metal with trapped electrons, 0.2 ± 0.1 from a hydride's metal and 0.1 ± 0.2 from an O beside a vacancy. Beside a charged defect that was alone, with no free carriers, the shifts would be roughly 0.2 eV higher for each positive charge and lower for each negative one, which can be 100% of them, and that isn't added. The few drawn atoms leave the zero of the shifts with a hole unsure by about 0.04 eV, or 8% of a shift of 0.5 eV. In five defects' cells, a cutoff of 600 eV or four k-points moved r²SCAN's shifts by at most 0.01 eV, or 2% of their mean size. Between gases, such shifts were within about 5% of those of PySCF with all electrons, though each metal had only two or three gases. No larger cell was tried, and no second code has repeated a film. Against hydroxyls' measured O 1s shifts in eight crystalline hydroxides and oxyhydroxides, r²SCAN's were 14% (0.16 eV) off on average, mostly too small, which passes our bar of 25%. LAK's and HSE06's were 12% off. In amorphous InGaZnO₄, ZnGa₂O₄ and ZnAl₂O₄, seven separations of O 1s from a metal's line, less the same in that metal's own oxide, were 92% (0.23 eV) off in r²SCAN, which misses that bar, though the sources themselves scatter by 0.1 to 0.3 eV. The shifts of metal–metal bonds in GaSe and InSe had the right sign and were 33% too small, but are too few for a test. No shift at a vacancy or a hydride was checked."], "members": [{"member": "cell 1, site 112, In 9 (4 O and 1 H)", "LAK": 0.24, "HSE06": 0.25}, {"member": "cell 3, site 135, In 2 (5 O and 1 H)", "r²SCAN": -0.24, "LAK": -0.24, "HSE06": -0.25}, {"member": "cell 3, site 151, In 12 (5 O and 1 H)", "r²SCAN": 0.28, "LAK": 0.29, "HSE06": 0.28}, {"member": "cell 5, site 154, In 1 (5 O and 1 H)", "r²SCAN": 0.09, "LAK": 0.1, "HSE06": 0.11}, {"member": "cell 6, site 119, In 10 (4 O and 1 H)", "r²SCAN": 0.38, "LAK": 0.39, "HSE06": 0.37}, {"member": "cell 6, site 121, In 1 (4 O and 1 H)", "note": "Its form leaves a lasting rearrangement of the film.", "r²SCAN": 0.55, "LAK": 0.55, "HSE06": 0.58}, {"member": "cell 6, site 136, In 14 (4 O and 1 H)", "r²SCAN": 0.01, "LAK": -0.01, "HSE06": -0.01}]}, {"quantity": "the O 1s shift of the most changed O within 4 Å at charge +1, with the hole, in eV", "methods_and_checks": ["Plane-wave PAW DFT in VASP 6.6.1, with the potentials In_d, Ga_d_GW, Zn, O and H, at 450 eV, in a periodic amorphous cell of about 72 metal atoms, made self-consistent at the one k-point (¼, ¼, ¼). Each run begins with a rough one in PBEsol, which in a charged cell gives a BRMIX warning, as it starts from neutral atoms. Every run is a single point at a structure that r²SCAN relaxed in our DFT code, in a cell that a learned potential had quenched. A defect's structure is a minimum from a search about one site. It needn't be the lowest there, nor its charge the stable one. The cell has one defect for about 100 O, and a uniform background cancels any charge. Its O are matched to the perfect film's by the least movement, which also names any vacant site, and a distance from the defect is from the nearest of that site and its H. r²SCAN and LAK are meta-GGAs, and HSE06 is a screened hybrid. A shift is a core electron's binding energy, as XPS sees it, less its element's mean in the perfect cell. An initial-state shift has no hole, and is that of the depth of r²SCAN's 1s level, for the metals too. A shift with the hole comes from the cost in total energy of taking an electron from one atom's O 1s, In 3d, Ga 2p or Zn 2p shell and out of the cell, while the valence electrons relax, without spin, and the atoms and the other core electrons are held. That cost less the 1s level's depth is set against its mean over eight O, or two atoms of that metal, drawn at random from the perfect cell, and the difference is added to the initial-state shift. A defect's cell is aligned with the perfect one on the levels of the half of the atoms that lie furthest from the defect. The atoms described are any hydroxyl's O, the nearest metal to any H on metal and, where electrons are trapped, the nearby metal or pair of metals whose spheres gain most s electrons in r²SCAN. Beside an H, those must also match the metals that hold the electrons in our DFT code. If that leaves no O or no metal, the most changed one is added, which is that within 4 Å whose 1s level the defect moves most, up or down. In, Ga and Zn count as bonded to O within 2.65, 2.35 and 2.5 Å, and to H within 2.45, 2.2 and 2.25, and H to O within 1.3. An initial-state shift can have the wrong sign beside a defect: in our first 450 or so defects, r²SCAN's hole added 0.4 to 1.0 eV at a hydroxyl, and took 0.3 to 1.0 eV from a metal with trapped electrons, 0.2 ± 0.1 from a hydride's metal and 0.1 ± 0.2 from an O beside a vacancy. Beside a charged defect that was alone, with no free carriers, the shifts would be roughly 0.2 eV higher for each positive charge and lower for each negative one, which can be 100% of them, and that isn't added. The few drawn atoms leave the zero of the shifts with a hole unsure by about 0.04 eV, or 8% of a shift of 0.5 eV. In five defects' cells, a cutoff of 600 eV or four k-points moved r²SCAN's shifts by at most 0.01 eV, or 2% of their mean size. Between gases, such shifts were within about 5% of those of PySCF with all electrons, though each metal had only two or three gases. No larger cell was tried, and no second code has repeated a film. Against hydroxyls' measured O 1s shifts in eight crystalline hydroxides and oxyhydroxides, r²SCAN's were 14% (0.16 eV) off on average, mostly too small, which passes our bar of 25%. LAK's and HSE06's were 12% off. In amorphous InGaZnO₄, ZnGa₂O₄ and ZnAl₂O₄, seven separations of O 1s from a metal's line, less the same in that metal's own oxide, were 92% (0.23 eV) off in r²SCAN, which misses that bar, though the sources themselves scatter by 0.1 to 0.3 eV. The shifts of metal–metal bonds in GaSe and InSe had the right sign and were 33% too small, but are too few for a test. No shift at a vacancy or a hydride was checked."], "members": [{"member": "cell 1, site 112, O 129 (InGaZn2)", "r²SCAN": 0.46, "LAK": 0.46, "HSE06": 0.48}, {"r²SCAN": -0.24, "LAK": -0.25, "HSE06": -0.27}, {"member": "cell 1, site 143, O 83 (In2Zn2)", "r²SCAN": -0.32, "LAK": -0.33, "HSE06": -0.31}, {"member": "cell 2, site 126, O 101 (In3)", "r²SCAN": -0.55, "LAK": -0.55, "HSE06": -0.54}, {"member": "cell 2, site 155, O 151 (InGaZn2)", "r²SCAN": 0.72, "LAK": 0.75, "HSE06": 0.77}, {"member": "cell 3, site 121, O 123 (In2Zn2)", "r²SCAN": 0.47, "LAK": 0.47, "HSE06": 0.48}, {"member": "cell 3, site 135, O 87 (In3Zn)", "r²SCAN": 0.38, "LAK": 0.39, "HSE06": 0.41}, {"member": "cell 3, site 151, O 110 (In3Ga)", "LAK": 0.22, "HSE06": 0.24}, {"member": "cell 4, site 109, O 150 (In2GaZn)", "r²SCAN": 0.22, "LAK": 0.26, "HSE06": 0.24}, {"r²SCAN": 0.07, "LAK": 0.06, "HSE06": 0.11}, {"member": "cell 4, site 84, O 84 (In2Ga)", "r²SCAN": 0.37, "LAK": 0.4, "HSE06": 0.38}, {"member": "cell 5, site 106, O 112 (GaZn3)", "r²SCAN": 0.09, "LAK": 0.08, "HSE06": 0.05}, {"member": "cell 5, site 154, O 141 (InGaZn2)", "r²SCAN": 0.03, "LAK": 0.02, "HSE06": 0.02}, {"r²SCAN": 0.67, "LAK": 0.67, "HSE06": 0.68}, {"member": "cell 6, site 119, O 92 (InZn3)", "r²SCAN": -0.33, "LAK": -0.36, "HSE06": -0.36}, {"member": "cell 6, site 121, O 89 (InGaZn2)", "note": "Its form leaves a lasting rearrangement of the film.", "r²SCAN": 0.15, "LAK": 0.15, "HSE06": 0.15}, {"member": "cell 6, site 136, O 125 (In3Ga)", "r²SCAN": 0.11, "LAK": 0.14, "HSE06": 0.14}, {"r²SCAN": 0.38, "LAK": 0.39, "HSE06": 0.44}, {"member": "cell 7, site 72, O 89 (GaZn2)", "note": "Its form leaves a lasting rearrangement of the film.", "r²SCAN": -0.75, "LAK": -0.77, "HSE06": -0.8}, {"member": "cell 7, site 80, O 133 (InGaZn2)", "r²SCAN": 0.19, "LAK": 0.17, "HSE06": 0.2}]}, {"quantity": "the O 1s shift of the most changed O within 4 Å at charge −1 (with two electrons trapped on metals), with the hole, in eV", "methods_and_checks": ["Plane-wave PAW DFT in VASP 6.6.1, with the potentials In_d, Ga_d_GW, Zn, O and H, at 450 eV, in a periodic amorphous cell of about 72 metal atoms, made self-consistent at the one k-point (¼, ¼, ¼). Each run begins with a rough one in PBEsol, which in a charged cell gives a BRMIX warning, as it starts from neutral atoms. Every run is a single point at a structure that r²SCAN relaxed in our DFT code, in a cell that a learned potential had quenched. A defect's structure is a minimum from a search about one site. It needn't be the lowest there, nor its charge the stable one. The cell has one defect for about 100 O, and a uniform background cancels any charge. Its O are matched to the perfect film's by the least movement, which also names any vacant site, and a distance from the defect is from the nearest of that site and its H. r²SCAN and LAK are meta-GGAs, and HSE06 is a screened hybrid. A shift is a core electron's binding energy, as XPS sees it, less its element's mean in the perfect cell. An initial-state shift has no hole, and is that of the depth of r²SCAN's 1s level, for the metals too. A shift with the hole comes from the cost in total energy of taking an electron from one atom's O 1s, In 3d, Ga 2p or Zn 2p shell and out of the cell, while the valence electrons relax, without spin, and the atoms and the other core electrons are held. That cost less the 1s level's depth is set against its mean over eight O, or two atoms of that metal, drawn at random from the perfect cell, and the difference is added to the initial-state shift. A defect's cell is aligned with the perfect one on the levels of the half of the atoms that lie furthest from the defect. The atoms described are any hydroxyl's O, the nearest metal to any H on metal and, where electrons are trapped, the nearby metal or pair of metals whose spheres gain most s electrons in r²SCAN. Beside an H, those must also match the metals that hold the electrons in our DFT code. If that leaves no O or no metal, the most changed one is added, which is that within 4 Å whose 1s level the defect moves most, up or down. In, Ga and Zn count as bonded to O within 2.65, 2.35 and 2.5 Å, and to H within 2.45, 2.2 and 2.25, and H to O within 1.3. An initial-state shift can have the wrong sign beside a defect: in our first 450 or so defects, r²SCAN's hole added 0.4 to 1.0 eV at a hydroxyl, and took 0.3 to 1.0 eV from a metal with trapped electrons, 0.2 ± 0.1 from a hydride's metal and 0.1 ± 0.2 from an O beside a vacancy. Beside a charged defect that was alone, with no free carriers, the shifts would be roughly 0.2 eV higher for each positive charge and lower for each negative one, which can be 100% of them, and that isn't added. The few drawn atoms leave the zero of the shifts with a hole unsure by about 0.04 eV, or 8% of a shift of 0.5 eV. In five defects' cells, a cutoff of 600 eV or four k-points moved r²SCAN's shifts by at most 0.01 eV, or 2% of their mean size. Between gases, such shifts were within about 5% of those of PySCF with all electrons, though each metal had only two or three gases. No larger cell was tried, and no second code has repeated a film. Against hydroxyls' measured O 1s shifts in eight crystalline hydroxides and oxyhydroxides, r²SCAN's were 14% (0.16 eV) off on average, mostly too small, which passes our bar of 25%. LAK's and HSE06's were 12% off. In amorphous InGaZnO₄, ZnGa₂O₄ and ZnAl₂O₄, seven separations of O 1s from a metal's line, less the same in that metal's own oxide, were 92% (0.23 eV) off in r²SCAN, which misses that bar, though the sources themselves scatter by 0.1 to 0.3 eV. The shifts of metal–metal bonds in GaSe and InSe had the right sign and were 33% too small, but are too few for a test. No shift at a vacancy or a hydride was checked."], "members": [{"member": "cell 1, site 112, O 144 (InGaZn2)", "note": "Its form leaves a lasting rearrangement of the film. Its form lies over another that a wider search found at its site. Its form is of a sort that in HSE06 is almost never as stable as charge +1, except in Ga-rich films with no In.", "r²SCAN": 0.27, "LAK": 0.3, "HSE06": 0.28}, {"member": "cell 1, site 112, from a later search, O 148 (InZn3)", "note": "Its form is shallow in r²SCAN, and may ionise in a larger cell. Its form leaves a lasting rearrangement of the film. Its form is of a sort that in HSE06 is almost never as stable as charge +1, except in Ga-rich films with no In.", "r²SCAN": 0.11, "LAK": 0.1, "HSE06": 0.1}, {"note": "Its form leaves a lasting rearrangement of the film. Its form is of a sort that in HSE06 is almost never as stable as charge +1, except in Ga-rich films with no In.", "r²SCAN": 0.11, "LAK": 0.1, "HSE06": 0.11}, {"member": "cell 1, site 143, O 122 (In2Zn2)", "note": "Its form is shallow in r²SCAN, and may ionise in a larger cell. Its form is of a sort that in HSE06 is almost never as stable as charge +1, except in Ga-rich films with no In.", "r²SCAN": -0.85, "LAK": -0.94, "HSE06": -0.9}, {"member": "cell 2, site 126, O 143 (InGaZn)", "note": "Its form is shallow in r²SCAN, and may ionise in a larger cell. Its form lies over another that a wider search found at its site. Its form is of a sort that in HSE06 is almost never as stable as charge +1, except in Ga-rich films with no In.", "r²SCAN": -0.81, "LAK": -0.83, "HSE06": -0.85}, {"member": "cell 2, site 126, from a later search, O 143 (InZn2)", "note": "Its form is shallow in r²SCAN, and may ionise in a larger cell. Its form is of a sort that in HSE06 is almost never as stable as charge +1, except in Ga-rich films with no In.", "r²SCAN": -0.53, "LAK": -0.56, "HSE06": -0.57}, {"member": "cell 2, site 155, O 78 (InGaZn)", "note": "Its form is shallow in r²SCAN, and may ionise in a larger cell. Its form lies over another that a wider search found at its site. Its form is of a sort that in HSE06 is almost never as stable as charge +1, except in Ga-rich films with no In.", "r²SCAN": -0.11, "LAK": -0.07, "HSE06": -0.1}, {"note": "Its form lies over another that a wider search found at its site. Its form is of a sort that in HSE06 is almost never as stable as charge +1, except in Ga-rich films with no In.", "r²SCAN": -0.18, "LAK": -0.2, "HSE06": -0.15}, {"member": "cell 3, site 121, O 151 (InGaZn2)", "note": "Its form is shallow in r²SCAN, and may ionise in a larger cell. Its form is of a sort that in HSE06 is almost never as stable as charge +1, except in Ga-rich films with no In. Its form relaxes to another structure in HSE06.", "r²SCAN": -0.02, "LAK": -0.06, "HSE06": -0.08}, {"member": "cell 3, site 151, O 152 (InZn2)", "note": "Its form is shallow in r²SCAN, and may ionise in a larger cell. Its form is of a sort that in HSE06 is almost never as stable as charge +1, except in Ga-rich films with no In. Its form relaxes to another structure in HSE06.", "r²SCAN": -0.86, "LAK": -0.86, "HSE06": -0.95}, {"member": "cell 4, site 109, O 150 (In2GaZn)", "note": "Its form is shallow in r²SCAN, and may ionise in a larger cell. Its form is of a sort that in HSE06 is almost never as stable as charge +1, except in Ga-rich films with no In.", "r²SCAN": 0.24, "LAK": 0.26, "HSE06": 0.27}, {"note": "Its form is shallow in r²SCAN, and may ionise in a larger cell. Its form is of a sort that in HSE06 is almost never as stable as charge +1, except in Ga-rich films with no In.", "r²SCAN": 0.0, "LAK": -0.01, "HSE06": -0.02}, {"member": "cell 5, site 106, O 112 (Zn3)", "note": "Its form is of a sort that in HSE06 is almost never as stable as charge +1, except in Ga-rich films with no In.", "r²SCAN": -0.61, "LAK": -0.63, "HSE06": -0.69}, {"member": "cell 5, site 154, O 89 (InZn2)", "note": "Its form is shallow in r²SCAN, and may ionise in a larger cell. Its form leaves a lasting rearrangement of the film. Its form is of a sort that in HSE06 is almost never as stable as charge +1, except in Ga-rich films with no In.", "r²SCAN": -1.12, "LAK": -1.14, "HSE06": -1.18}, {"member": "cell 5, site 88, O 114 (In2GaZn)", "note": "Its form is shallow in r²SCAN, and may ionise in a larger cell. Its form is of a sort that in HSE06 is almost never as stable as charge +1, except in Ga-rich films with no In.", "r²SCAN": -0.05, "LAK": -0.03, "HSE06": -0.03}, {"member": "cell 6, site 119, O 93 (InZn2)", "note": "Its form leaves a lasting rearrangement of the film. Its form lies over another that a wider search found at its site. Its form is of a sort that in HSE06 is almost never as stable as charge +1, except in Ga-rich films with no In.", "r²SCAN": -0.41, "LAK": -0.41, "HSE06": -0.45}, {"member": "cell 6, site 119, from a later search, O 93 (In2Zn3)", "note": "Its form is shallow in r²SCAN, and may ionise in a larger cell. Its form lies over another that a wider search found at its site. Its form is of a sort that in HSE06 is almost never as stable as charge +1, except in Ga-rich films with no In.", "r²SCAN": -0.57, "LAK": -0.61, "HSE06": -0.58}, {"member": "cell 6, site 121, O 151 (GaZn2)", "note": "Its form is shallow in r²SCAN, and may ionise in a larger cell. Its form leaves a lasting rearrangement of the film. Its form lies over another that a wider search found at its site. Its form is of a sort that in HSE06 is almost never as stable as charge +1, except in Ga-rich films with no In.", "r²SCAN": -0.09, "LAK": -0.1, "HSE06": -0.13}, {"member": "cell 6, site 121, from a later search, O 151 (GaZn2)", "note": "Its form is shallow in r²SCAN, and may ionise in a larger cell. Its form lies over another that a wider search found at its site. Its form is of a sort that in HSE06 is almost never as stable as charge +1, except in Ga-rich films with no In.", "r²SCAN": -0.09, "LAK": -0.09, "HSE06": -0.13}, {"member": "cell 6, site 136, O 132 (In3Zn2)", "note": "Its form is shallow in r²SCAN, and may ionise in a larger cell. Its form lies over another that a wider search found at its site. Its form is of a sort that in HSE06 is almost never as stable as charge +1, except in Ga-rich films with no In.", "r²SCAN": -0.35, "LAK": -0.35, "HSE06": -0.38}, {"member": "cell 6, site 136, from a later search, O 74 (In3)", "note": "Its form is shallow in r²SCAN, and may ionise in a larger cell. Its form is of a sort that in HSE06 is almost never as stable as charge +1, except in Ga-rich films with no In.", "r²SCAN": -0.96, "LAK": -0.96, "HSE06": -0.97}, {"note": "Its form is shallow in r²SCAN, and may ionise in a larger cell. Its form lies over another that a wider search found at its site. Its form is of a sort that in HSE06 is almost never as stable as charge +1, except in Ga-rich films with no In.", "r²SCAN": -0.49, "LAK": -0.47, "HSE06": -0.51}, {"note": "Its form is shallow in r²SCAN, and may ionise in a larger cell. Its form is of a sort that in HSE06 is almost never as stable as charge +1, except in Ga-rich films with no In.", "r²SCAN": -0.71, "LAK": -0.74, "HSE06": -0.74}, {"member": "cell 7, site 72, O 141 (InZn3)", "note": "Its form is shallow in r²SCAN, and may ionise in a larger cell. Its form lies over another that a wider search found at its site. Its form is of a sort that in HSE06 is almost never as stable as charge +1, except in Ga-rich films with no In.", "r²SCAN": -0.44, "LAK": -0.48, "HSE06": -0.48}, {"member": "cell 7, site 80, O 133 (InGaZn2)", "note": "Its form leaves a lasting rearrangement of the film. Its form is of a sort that in HSE06 is almost never as stable as charge +1, except in Ga-rich films with no In. Its form relaxes to another structure in HSE06.", "r²SCAN": 0.36, "LAK": 0.35, "HSE06": 0.38}], "agreement": {"margin": 0.05, "all methods": {"on_each_member's_sign": {"agree": 22, "disagree": 0, "too_close_to_tell": 3}, "on_each_pair's_order": {"agree": 271, "disagree": 0, "too_close_to_tell": 29}}, "LAK against r²SCAN": {"on_each_member's_sign": {"agree": 22, "disagree": 0, "too_close_to_tell": 3}, "on_each_pair's_order": {"agree": 276, "disagree": 0, "too_close_to_tell": 24}, "mean_difference": -0.0108, "mean_absolute_difference_as_percent_of_the_mean_size": 5.1, "mean_absolute_difference_in_changes_between_members_as_percent_of_their_mean_size": 6.1}, "HSE06 against r²SCAN": {"on_each_member's_sign": {"agree": 22, "disagree": 0, "too_close_to_tell": 3}, "on_each_pair's_order": {"agree": 274, "disagree": 0, "too_close_to_tell": 26}, "mean_difference": -0.0236, "mean_absolute_difference_as_percent_of_the_mean_size": 8.0, "mean_absolute_difference_in_changes_between_members_as_percent_of_their_mean_size": 7.7}}}, {"quantity": "the Zn 2p shift of the nearest metal to an H on metal at charge −1 (with two electrons trapped on metals), with the hole, in eV", "methods_and_checks": ["Plane-wave PAW DFT in VASP 6.6.1, with the potentials In_d, Ga_d_GW, Zn, O and H, at 450 eV, in a periodic amorphous cell of about 72 metal atoms, made self-consistent at the one k-point (¼, ¼, ¼). Each run begins with a rough one in PBEsol, which in a charged cell gives a BRMIX warning, as it starts from neutral atoms. Every run is a single point at a structure that r²SCAN relaxed in our DFT code, in a cell that a learned potential had quenched. A defect's structure is a minimum from a search about one site. It needn't be the lowest there, nor its charge the stable one. The cell has one defect for about 100 O, and a uniform background cancels any charge. Its O are matched to the perfect film's by the least movement, which also names any vacant site, and a distance from the defect is from the nearest of that site and its H. r²SCAN and LAK are meta-GGAs, and HSE06 is a screened hybrid. A shift is a core electron's binding energy, as XPS sees it, less its element's mean in the perfect cell. An initial-state shift has no hole, and is that of the depth of r²SCAN's 1s level, for the metals too. A shift with the hole comes from the cost in total energy of taking an electron from one atom's O 1s, In 3d, Ga 2p or Zn 2p shell and out of the cell, while the valence electrons relax, without spin, and the atoms and the other core electrons are held. That cost less the 1s level's depth is set against its mean over eight O, or two atoms of that metal, drawn at random from the perfect cell, and the difference is added to the initial-state shift. A defect's cell is aligned with the perfect one on the levels of the half of the atoms that lie furthest from the defect. The atoms described are any hydroxyl's O, the nearest metal to any H on metal and, where electrons are trapped, the nearby metal or pair of metals whose spheres gain most s electrons in r²SCAN. Beside an H, those must also match the metals that hold the electrons in our DFT code. If that leaves no O or no metal, the most changed one is added, which is that within 4 Å whose 1s level the defect moves most, up or down. In, Ga and Zn count as bonded to O within 2.65, 2.35 and 2.5 Å, and to H within 2.45, 2.2 and 2.25, and H to O within 1.3. An initial-state shift can have the wrong sign beside a defect: in our first 450 or so defects, r²SCAN's hole added 0.4 to 1.0 eV at a hydroxyl, and took 0.3 to 1.0 eV from a metal with trapped electrons, 0.2 ± 0.1 from a hydride's metal and 0.1 ± 0.2 from an O beside a vacancy. Beside a charged defect that was alone, with no free carriers, the shifts would be roughly 0.2 eV higher for each positive charge and lower for each negative one, which can be 100% of them, and that isn't added. The few drawn atoms leave the zero of the shifts with a hole unsure by about 0.04 eV, or 8% of a shift of 0.5 eV. In five defects' cells, a cutoff of 600 eV or four k-points moved r²SCAN's shifts by at most 0.01 eV, or 2% of their mean size. Between gases, such shifts were within about 5% of those of PySCF with all electrons, though each metal had only two or three gases. No larger cell was tried, and no second code has repeated a film. Against hydroxyls' measured O 1s shifts in eight crystalline hydroxides and oxyhydroxides, r²SCAN's were 14% (0.16 eV) off on average, mostly too small, which passes our bar of 25%. LAK's and HSE06's were 12% off. In amorphous InGaZnO₄, ZnGa₂O₄ and ZnAl₂O₄, seven separations of O 1s from a metal's line, less the same in that metal's own oxide, were 92% (0.23 eV) off in r²SCAN, which misses that bar, though the sources themselves scatter by 0.1 to 0.3 eV. The shifts of metal–metal bonds in GaSe and InSe had the right sign and were 33% too small, but are too few for a test. No shift at a vacancy or a hydride was checked."], "members": [{"member": "cell 1, site 112, Zn 54 (3 O and 1 H)", "note": "Its form leaves a lasting rearrangement of the film. Its form lies over another that a wider search found at its site. Its form is of a sort that in HSE06 is almost never as stable as charge +1, except in Ga-rich films with no In.", "r²SCAN": 0.6, "LAK": 0.61, "HSE06": 0.62}, {"member": "cell 1, site 112, from a later search, Zn 54 (4 O and 1 H)", "note": "Its form is shallow in r²SCAN, and may ionise in a larger cell. Its form leaves a lasting rearrangement of the film. Its form is of a sort that in HSE06 is almost never as stable as charge +1, except in Ga-rich films with no In.", "r²SCAN": 0.11, "LAK": 0.1, "HSE06": 0.07}, {"note": "Its form leaves a lasting rearrangement of the film. Its form is of a sort that in HSE06 is almost never as stable as charge +1, except in Ga-rich films with no In.", "r²SCAN": 0.41, "LAK": 0.4, "HSE06": 0.4}, {"member": "cell 1, site 143, Zn 37 (3 O and 1 H)", "note": "Its form is shallow in r²SCAN, and may ionise in a larger cell. Its form is of a sort that in HSE06 is almost never as stable as charge +1, except in Ga-rich films with no In.", "r²SCAN": 0.32, "LAK": 0.31, "HSE06": 0.31}, {"member": "cell 2, site 126, Zn 65 (3 O and 1 H)", "note": "Its form is shallow in r²SCAN, and may ionise in a larger cell. Its form lies over another that a wider search found at its site. Its form is of a sort that in HSE06 is almost never as stable as charge +1, except in Ga-rich films with no In.", "r²SCAN": 0.5, "LAK": 0.46, "HSE06": 0.49}, {"note": "Its form lies over another that a wider search found at its site. Its form is of a sort that in HSE06 is almost never as stable as charge +1, except in Ga-rich films with no In.", "r²SCAN": -0.06, "LAK": -0.1, "HSE06": -0.14}, {"member": "cell 3, site 121, Zn 58 (3 O and 1 H)", "note": "Its form is shallow in r²SCAN, and may ionise in a larger cell. Its form is of a sort that in HSE06 is almost never as stable as charge +1, except in Ga-rich films with no In. Its form relaxes to another structure in HSE06.", "r²SCAN": 0.34, "LAK": 0.26, "HSE06": 0.33}, {"note": "Its form is shallow in r²SCAN, and may ionise in a larger cell. Its form is of a sort that in HSE06 is almost never as stable as charge +1, except in Ga-rich films with no In.", "r²SCAN": -0.34, "LAK": -0.44, "HSE06": -0.4}, {"member": "cell 6, site 119, from a later search, Zn 52 (4 O and 1 H)", "note": "Its form is shallow in r²SCAN, and may ionise in a larger cell. Its form lies over another that a wider search found at its site. Its form is of a sort that in HSE06 is almost never as stable as charge +1, except in Ga-rich films with no In.", "r²SCAN": -0.06, "LAK": -0.13, "HSE06": -0.13}, {"member": "cell 6, site 136, Zn 64 (3 O and 1 H)", "note": "Its form is shallow in r²SCAN, and may ionise in a larger cell. Its form lies over another that a wider search found at its site. Its form is of a sort that in HSE06 is almost never as stable as charge +1, except in Ga-rich films with no In.", "r²SCAN": 0.01, "LAK": -0.05, "HSE06": 0.0}, {"member": "cell 6, site 136, from a later search, Zn 48 (4 O and 1 H)", "note": "Its form is shallow in r²SCAN, and may ionise in a larger cell. Its form is of a sort that in HSE06 is almost never as stable as charge +1, except in Ga-rich films with no In.", "r²SCAN": -0.12, "LAK": -0.18, "HSE06": -0.17}, {"note": "Its form is shallow in r²SCAN, and may ionise in a larger cell. Its form is of a sort that in HSE06 is almost never as stable as charge +1, except in Ga-rich films with no In.", "r²SCAN": 0.29, "LAK": 0.28, "HSE06": 0.28}], "agreement": {"margin": 0.05, "all methods": {"on_each_member's_sign": {"agree": 11, "disagree": 0, "too_close_to_tell": 1}, "on_each_pair's_order": {"agree": 59, "disagree": 0, "too_close_to_tell": 7}}, "LAK against r²SCAN": {"on_each_member's_sign": {"agree": 11, "disagree": 0, "too_close_to_tell": 1}, "on_each_pair's_order": {"agree": 60, "disagree": 0, "too_close_to_tell": 6}, "mean_difference": -0.04, "mean_absolute_difference_as_percent_of_the_mean_size": 15.8, "mean_absolute_difference_in_changes_between_members_as_percent_of_their_mean_size": 11.9}, "HSE06 against r²SCAN": {"on_each_member's_sign": {"agree": 11, "disagree": 0, "too_close_to_tell": 1}, "on_each_pair's_order": {"agree": 60, "disagree": 0, "too_close_to_tell": 6}, "mean_difference": -0.0283, "mean_absolute_difference_as_percent_of_the_mean_size": 12.0, "mean_absolute_difference_in_changes_between_members_as_percent_of_their_mean_size": 10.2}}}, {"quantity": "the Zn 2p shift of the nearest metal to an H on metal at charge +1, with the hole, in eV", "methods_and_checks": ["Plane-wave PAW DFT in VASP 6.6.1, with the potentials In_d, Ga_d_GW, Zn, O and H, at 450 eV, in a periodic amorphous cell of about 72 metal atoms, made self-consistent at the one k-point (¼, ¼, ¼). Each run begins with a rough one in PBEsol, which in a charged cell gives a BRMIX warning, as it starts from neutral atoms. Every run is a single point at a structure that r²SCAN relaxed in our DFT code, in a cell that a learned potential had quenched. A defect's structure is a minimum from a search about one site. It needn't be the lowest there, nor its charge the stable one. The cell has one defect for about 100 O, and a uniform background cancels any charge. Its O are matched to the perfect film's by the least movement, which also names any vacant site, and a distance from the defect is from the nearest of that site and its H. r²SCAN and LAK are meta-GGAs, and HSE06 is a screened hybrid. A shift is a core electron's binding energy, as XPS sees it, less its element's mean in the perfect cell. An initial-state shift has no hole, and is that of the depth of r²SCAN's 1s level, for the metals too. A shift with the hole comes from the cost in total energy of taking an electron from one atom's O 1s, In 3d, Ga 2p or Zn 2p shell and out of the cell, while the valence electrons relax, without spin, and the atoms and the other core electrons are held. That cost less the 1s level's depth is set against its mean over eight O, or two atoms of that metal, drawn at random from the perfect cell, and the difference is added to the initial-state shift. A defect's cell is aligned with the perfect one on the levels of the half of the atoms that lie furthest from the defect. The atoms described are any hydroxyl's O, the nearest metal to any H on metal and, where electrons are trapped, the nearby metal or pair of metals whose spheres gain most s electrons in r²SCAN. Beside an H, those must also match the metals that hold the electrons in our DFT code. If that leaves no O or no metal, the most changed one is added, which is that within 4 Å whose 1s level the defect moves most, up or down. In, Ga and Zn count as bonded to O within 2.65, 2.35 and 2.5 Å, and to H within 2.45, 2.2 and 2.25, and H to O within 1.3. An initial-state shift can have the wrong sign beside a defect: in our first 450 or so defects, r²SCAN's hole added 0.4 to 1.0 eV at a hydroxyl, and took 0.3 to 1.0 eV from a metal with trapped electrons, 0.2 ± 0.1 from a hydride's metal and 0.1 ± 0.2 from an O beside a vacancy. Beside a charged defect that was alone, with no free carriers, the shifts would be roughly 0.2 eV higher for each positive charge and lower for each negative one, which can be 100% of them, and that isn't added. The few drawn atoms leave the zero of the shifts with a hole unsure by about 0.04 eV, or 8% of a shift of 0.5 eV. In five defects' cells, a cutoff of 600 eV or four k-points moved r²SCAN's shifts by at most 0.01 eV, or 2% of their mean size. Between gases, such shifts were within about 5% of those of PySCF with all electrons, though each metal had only two or three gases. No larger cell was tried, and no second code has repeated a film. Against hydroxyls' measured O 1s shifts in eight crystalline hydroxides and oxyhydroxides, r²SCAN's were 14% (0.16 eV) off on average, mostly too small, which passes our bar of 25%. LAK's and HSE06's were 12% off. In amorphous InGaZnO₄, ZnGa₂O₄ and ZnAl₂O₄, seven separations of O 1s from a metal's line, less the same in that metal's own oxide, were 92% (0.23 eV) off in r²SCAN, which misses that bar, though the sources themselves scatter by 0.1 to 0.3 eV. The shifts of metal–metal bonds in GaSe and InSe had the right sign and were 33% too small, but are too few for a test. No shift at a vacancy or a hydride was checked."], "members": [{"r²SCAN": 0.31, "LAK": 0.32, "HSE06": 0.31}, {"member": "cell 1, site 143, Zn 37 (3 O and 1 H)", "r²SCAN": 0.44, "LAK": 0.42, "HSE06": 0.45}, {"member": "cell 2, site 126, Zn 65 (3 O and 1 H)", "r²SCAN": 0.41, "LAK": 0.36, "HSE06": 0.39}, {"member": "cell 3, site 121, Zn 58 (3 O and 1 H)", "r²SCAN": 0.59, "LAK": 0.53, "HSE06": 0.61}, {"member": "cell 4, site 109, Zn 55 (3 O and 1 H)", "LAK": -0.28}, {"r²SCAN": 0.31, "LAK": 0.25, "HSE06": 0.36}, {"member": "cell 4, site 84, Zn 42 (5 O and 1 H)", "r²SCAN": 0.14, "LAK": 0.15, "HSE06": 0.13}, {"member": "cell 5, site 88, Zn 62 (3 O and 1 H)", "r²SCAN": 0.51, "LAK": 0.48, "HSE06": 0.51}, {"r²SCAN": 0.57, "LAK": 0.6, "HSE06": 0.59}, {"member": "cell 7, site 72, Zn 45 (3 O and 1 H)", "note": "Its form leaves a lasting rearrangement of the film.", "r²SCAN": 0.1, "LAK": 0.07, "HSE06": 0.09}]}, {"quantity": "the Zn 2p shift of a metal with a share of the trapped electrons at charge −1 (with two electrons trapped on metals), with the hole, in eV", "methods_and_checks": ["Plane-wave PAW DFT in VASP 6.6.1, with the potentials In_d, Ga_d_GW, Zn, O and H, at 450 eV, in a periodic amorphous cell of about 72 metal atoms, made self-consistent at the one k-point (¼, ¼, ¼). Each run begins with a rough one in PBEsol, which in a charged cell gives a BRMIX warning, as it starts from neutral atoms. Every run is a single point at a structure that r²SCAN relaxed in our DFT code, in a cell that a learned potential had quenched. A defect's structure is a minimum from a search about one site. It needn't be the lowest there, nor its charge the stable one. The cell has one defect for about 100 O, and a uniform background cancels any charge. Its O are matched to the perfect film's by the least movement, which also names any vacant site, and a distance from the defect is from the nearest of that site and its H. r²SCAN and LAK are meta-GGAs, and HSE06 is a screened hybrid. A shift is a core electron's binding energy, as XPS sees it, less its element's mean in the perfect cell. An initial-state shift has no hole, and is that of the depth of r²SCAN's 1s level, for the metals too. A shift with the hole comes from the cost in total energy of taking an electron from one atom's O 1s, In 3d, Ga 2p or Zn 2p shell and out of the cell, while the valence electrons relax, without spin, and the atoms and the other core electrons are held. That cost less the 1s level's depth is set against its mean over eight O, or two atoms of that metal, drawn at random from the perfect cell, and the difference is added to the initial-state shift. A defect's cell is aligned with the perfect one on the levels of the half of the atoms that lie furthest from the defect. The atoms described are any hydroxyl's O, the nearest metal to any H on metal and, where electrons are trapped, the nearby metal or pair of metals whose spheres gain most s electrons in r²SCAN. Beside an H, those must also match the metals that hold the electrons in our DFT code. If that leaves no O or no metal, the most changed one is added, which is that within 4 Å whose 1s level the defect moves most, up or down. In, Ga and Zn count as bonded to O within 2.65, 2.35 and 2.5 Å, and to H within 2.45, 2.2 and 2.25, and H to O within 1.3. An initial-state shift can have the wrong sign beside a defect: in our first 450 or so defects, r²SCAN's hole added 0.4 to 1.0 eV at a hydroxyl, and took 0.3 to 1.0 eV from a metal with trapped electrons, 0.2 ± 0.1 from a hydride's metal and 0.1 ± 0.2 from an O beside a vacancy. Beside a charged defect that was alone, with no free carriers, the shifts would be roughly 0.2 eV higher for each positive charge and lower for each negative one, which can be 100% of them, and that isn't added. The few drawn atoms leave the zero of the shifts with a hole unsure by about 0.04 eV, or 8% of a shift of 0.5 eV. In five defects' cells, a cutoff of 600 eV or four k-points moved r²SCAN's shifts by at most 0.01 eV, or 2% of their mean size. Between gases, such shifts were within about 5% of those of PySCF with all electrons, though each metal had only two or three gases. No larger cell was tried, and no second code has repeated a film. Against hydroxyls' measured O 1s shifts in eight crystalline hydroxides and oxyhydroxides, r²SCAN's were 14% (0.16 eV) off on average, mostly too small, which passes our bar of 25%. LAK's and HSE06's were 12% off. In amorphous InGaZnO₄, ZnGa₂O₄ and ZnAl₂O₄, seven separations of O 1s from a metal's line, less the same in that metal's own oxide, were 92% (0.23 eV) off in r²SCAN, which misses that bar, though the sources themselves scatter by 0.1 to 0.3 eV. The shifts of metal–metal bonds in GaSe and InSe had the right sign and were 33% too small, but are too few for a test. No shift at a vacancy or a hydride was checked."], "members": [{"member": "cell 2, site 126, Zn 52 (3 O)", "note": "Its form is shallow in r²SCAN, and may ionise in a larger cell. Its form lies over another that a wider search found at its site. Its form is of a sort that in HSE06 is almost never as stable as charge +1, except in Ga-rich films with no In.", "r²SCAN": 0.17, "LAK": 0.09, "HSE06": 0.11}, {"member": "cell 2, site 155, Zn 60 (3 O)", "note": "Its form is shallow in r²SCAN, and may ionise in a larger cell. Its form lies over another that a wider search found at its site. Its form is of a sort that in HSE06 is almost never as stable as charge +1, except in Ga-rich films with no In.", "r²SCAN": 0.56, "LAK": 0.51, "HSE06": 0.52}, {"member": "cell 3, site 151, Zn 68 (3 O)", "note": "Its form is shallow in r²SCAN, and may ionise in a larger cell. Its form is of a sort that in HSE06 is almost never as stable as charge +1, except in Ga-rich films with no In. Its form relaxes to another structure in HSE06.", "r²SCAN": -0.35, "LAK": -0.44, "HSE06": -0.44}, {"member": "cell 4, site 109, Zn 36 (3 O)", "note": "Its form is shallow in r²SCAN, and may ionise in a larger cell. Its form is of a sort that in HSE06 is almost never as stable as charge +1, except in Ga-rich films with no In.", "r²SCAN": -0.4, "LAK": -0.52, "HSE06": -0.53}, {"member": "cell 5, site 88, Zn 62 (2 O and 1 H)", "note": "Its form is shallow in r²SCAN, and may ionise in a larger cell. Its form is of a sort that in HSE06 is almost never as stable as charge +1, except in Ga-rich films with no In.", "r²SCAN": 0.15, "LAK": 0.06, "HSE06": 0.11}, {"member": "cell 6, site 119, Zn 46 (3 O)", "note": "Its form leaves a lasting rearrangement of the film. Its form lies over another that a wider search found at its site. Its form is of a sort that in HSE06 is almost never as stable as charge +1, except in Ga-rich films with no In.", "r²SCAN": 0.31, "LAK": 0.24, "HSE06": 0.29}, {"member": "cell 6, site 121, Zn 57 (3 O)", "note": "Its form is shallow in r²SCAN, and may ionise in a larger cell. Its form leaves a lasting rearrangement of the film. Its form lies over another that a wider search found at its site. Its form is of a sort that in HSE06 is almost never as stable as charge +1, except in Ga-rich films with no In.", "r²SCAN": -0.01, "LAK": -0.11, "HSE06": -0.11}, {"member": "cell 6, site 136, Zn 45 (3 O)", "note": "Its form is shallow in r²SCAN, and may ionise in a larger cell. Its form lies over another that a wider search found at its site. Its form is of a sort that in HSE06 is almost never as stable as charge +1, except in Ga-rich films with no In.", "r²SCAN": -0.08, "LAK": -0.17, "HSE06": -0.16}, {"note": "Its form is shallow in r²SCAN, and may ionise in a larger cell. Its form lies over another that a wider search found at its site. Its form is of a sort that in HSE06 is almost never as stable as charge +1, except in Ga-rich films with no In.", "r²SCAN": 0.02, "LAK": -0.01, "HSE06": -0.06}], "agreement": {"margin": 0.05, "all methods": {"on_each_member's_sign": {"agree": 7, "disagree": 0, "too_close_to_tell": 2}, "on_each_pair's_order": {"agree": 32, "disagree": 0, "too_close_to_tell": 4}}, "LAK against r²SCAN": {"on_each_member's_sign": {"agree": 7, "disagree": 0, "too_close_to_tell": 2}, "on_each_pair's_order": {"agree": 33, "disagree": 0, "too_close_to_tell": 3}, "mean_difference": -0.08, "mean_absolute_difference_as_percent_of_the_mean_size": 35.1, "mean_absolute_difference_in_changes_between_members_as_percent_of_their_mean_size": 8.6}, "HSE06 against r²SCAN": {"on_each_member's_sign": {"agree": 7, "disagree": 0, "too_close_to_tell": 2}, "on_each_pair's_order": {"agree": 32, "disagree": 0, "too_close_to_tell": 4}, "mean_difference": -0.0711, "mean_absolute_difference_as_percent_of_the_mean_size": 31.2, "mean_absolute_difference_in_changes_between_members_as_percent_of_their_mean_size": 11.4}}}, {"quantity": "the In 3d shift of the nearest metal to an H on metal at charge −1 (with two electrons trapped on metals), with the hole, in eV", "methods_and_checks": ["Plane-wave PAW DFT in VASP 6.6.1, with the potentials In_d, Ga_d_GW, Zn, O and H, at 450 eV, in a periodic amorphous cell of about 72 metal atoms, made self-consistent at the one k-point (¼, ¼, ¼). Each run begins with a rough one in PBEsol, which in a charged cell gives a BRMIX warning, as it starts from neutral atoms. Every run is a single point at a structure that r²SCAN relaxed in our DFT code, in a cell that a learned potential had quenched. A defect's structure is a minimum from a search about one site. It needn't be the lowest there, nor its charge the stable one. The cell has one defect for about 100 O, and a uniform background cancels any charge. Its O are matched to the perfect film's by the least movement, which also names any vacant site, and a distance from the defect is from the nearest of that site and its H. r²SCAN and LAK are meta-GGAs, and HSE06 is a screened hybrid. A shift is a core electron's binding energy, as XPS sees it, less its element's mean in the perfect cell. An initial-state shift has no hole, and is that of the depth of r²SCAN's 1s level, for the metals too. A shift with the hole comes from the cost in total energy of taking an electron from one atom's O 1s, In 3d, Ga 2p or Zn 2p shell and out of the cell, while the valence electrons relax, without spin, and the atoms and the other core electrons are held. That cost less the 1s level's depth is set against its mean over eight O, or two atoms of that metal, drawn at random from the perfect cell, and the difference is added to the initial-state shift. A defect's cell is aligned with the perfect one on the levels of the half of the atoms that lie furthest from the defect. The atoms described are any hydroxyl's O, the nearest metal to any H on metal and, where electrons are trapped, the nearby metal or pair of metals whose spheres gain most s electrons in r²SCAN. Beside an H, those must also match the metals that hold the electrons in our DFT code. If that leaves no O or no metal, the most changed one is added, which is that within 4 Å whose 1s level the defect moves most, up or down. In, Ga and Zn count as bonded to O within 2.65, 2.35 and 2.5 Å, and to H within 2.45, 2.2 and 2.25, and H to O within 1.3. An initial-state shift can have the wrong sign beside a defect: in our first 450 or so defects, r²SCAN's hole added 0.4 to 1.0 eV at a hydroxyl, and took 0.3 to 1.0 eV from a metal with trapped electrons, 0.2 ± 0.1 from a hydride's metal and 0.1 ± 0.2 from an O beside a vacancy. Beside a charged defect that was alone, with no free carriers, the shifts would be roughly 0.2 eV higher for each positive charge and lower for each negative one, which can be 100% of them, and that isn't added. The few drawn atoms leave the zero of the shifts with a hole unsure by about 0.04 eV, or 8% of a shift of 0.5 eV. In five defects' cells, a cutoff of 600 eV or four k-points moved r²SCAN's shifts by at most 0.01 eV, or 2% of their mean size. Between gases, such shifts were within about 5% of those of PySCF with all electrons, though each metal had only two or three gases. No larger cell was tried, and no second code has repeated a film. Against hydroxyls' measured O 1s shifts in eight crystalline hydroxides and oxyhydroxides, r²SCAN's were 14% (0.16 eV) off on average, mostly too small, which passes our bar of 25%. LAK's and HSE06's were 12% off. In amorphous InGaZnO₄, ZnGa₂O₄ and ZnAl₂O₄, seven separations of O 1s from a metal's line, less the same in that metal's own oxide, were 92% (0.23 eV) off in r²SCAN, which misses that bar, though the sources themselves scatter by 0.1 to 0.3 eV. The shifts of metal–metal bonds in GaSe and InSe had the right sign and were 33% too small, but are too few for a test. No shift at a vacancy or a hydride was checked."], "members": [{"member": "cell 2, site 126, from a later search, In 19 (4 O and 1 H)", "note": "Its form is shallow in r²SCAN, and may ionise in a larger cell. Its form is of a sort that in HSE06 is almost never as stable as charge +1, except in Ga-rich films with no In.", "r²SCAN": -0.1, "LAK": -0.14, "HSE06": -0.13}, {"member": "cell 3, site 151, In 12 (5 O and 1 H)", "note": "Its form is shallow in r²SCAN, and may ionise in a larger cell. Its form is of a sort that in HSE06 is almost never as stable as charge +1, except in Ga-rich films with no In. Its form relaxes to another structure in HSE06.", "r²SCAN": 0.1, "LAK": 0.12, "HSE06": 0.06}, {"member": "cell 5, site 106, In 18 (5 O and 1 H)", "note": "Its form is of a sort that in HSE06 is almost never as stable as charge +1, except in Ga-rich films with no In.", "r²SCAN": 0.05, "LAK": 0.05, "HSE06": 0.06}, {"member": "cell 5, site 154, In 4 (5 O and 1 H)", "note": "Its form is shallow in r²SCAN, and may ionise in a larger cell. Its form leaves a lasting rearrangement of the film. Its form is of a sort that in HSE06 is almost never as stable as charge +1, except in Ga-rich films with no In.", "r²SCAN": -0.02, "LAK": 0.0, "HSE06": -0.01}, {"member": "cell 6, site 119, In 10 (4 O and 1 H)", "note": "Its form leaves a lasting rearrangement of the film. Its form lies over another that a wider search found at its site. Its form is of a sort that in HSE06 is almost never as stable as charge +1, except in Ga-rich films with no In.", "r²SCAN": 0.4, "LAK": 0.39, "HSE06": 0.4}, {"member": "cell 6, site 121, from a later search, In 12 (4 O and 1 H)", "note": "Its form is shallow in r²SCAN, and may ionise in a larger cell. Its form lies over another that a wider search found at its site. Its form is of a sort that in HSE06 is almost never as stable as charge +1, except in Ga-rich films with no In.", "r²SCAN": -0.37, "LAK": -0.4, "HSE06": -0.43}, {"note": "Its form is shallow in r²SCAN, and may ionise in a larger cell. Its form lies over another that a wider search found at its site. Its form is of a sort that in HSE06 is almost never as stable as charge +1, except in Ga-rich films with no In.", "r²SCAN": -0.34, "LAK": -0.35, "HSE06": -0.34}, {"member": "cell 7, site 72, In 2 (5 O and 1 H)", "note": "Its form is shallow in r²SCAN, and may ionise in a larger cell. Its form lies over another that a wider search found at its site. Its form is of a sort that in HSE06 is almost never as stable as charge +1, except in Ga-rich films with no In.", "r²SCAN": -0.91, "LAK": -0.93, "HSE06": -0.96}], "agreement": {"margin": 0.05, "all methods": {"on_each_member's_sign": {"agree": 6, "disagree": 0, "too_close_to_tell": 2}, "on_each_pair's_order": {"agree": 25, "disagree": 0, "too_close_to_tell": 3}}, "LAK against r²SCAN": {"on_each_member's_sign": {"agree": 6, "disagree": 0, "too_close_to_tell": 2}, "on_each_pair's_order": {"agree": 25, "disagree": 0, "too_close_to_tell": 3}, "mean_difference": -0.00875, "mean_absolute_difference_as_percent_of_the_mean_size": 6.6, "mean_absolute_difference_in_changes_between_members_as_percent_of_their_mean_size": 5.7}, "HSE06 against r²SCAN": {"on_each_member's_sign": {"agree": 6, "disagree": 0, "too_close_to_tell": 2}, "on_each_pair's_order": {"agree": 26, "disagree": 0, "too_close_to_tell": 2}, "mean_difference": -0.02, "mean_absolute_difference_as_percent_of_the_mean_size": 8.7, "mean_absolute_difference_in_changes_between_members_as_percent_of_their_mean_size": 7.4}}}, {"quantity": "the Ga 2p shift of the nearest metal to an H on metal at charge −1 (with two electrons trapped on metals), with the hole, in eV", "methods_and_checks": ["Plane-wave PAW DFT in VASP 6.6.1, with the potentials In_d, Ga_d_GW, Zn, O and H, at 450 eV, in a periodic amorphous cell of about 72 metal atoms, made self-consistent at the one k-point (¼, ¼, ¼). Each run begins with a rough one in PBEsol, which in a charged cell gives a BRMIX warning, as it starts from neutral atoms. Every run is a single point at a structure that r²SCAN relaxed in our DFT code, in a cell that a learned potential had quenched. A defect's structure is a minimum from a search about one site. It needn't be the lowest there, nor its charge the stable one. The cell has one defect for about 100 O, and a uniform background cancels any charge. Its O are matched to the perfect film's by the least movement, which also names any vacant site, and a distance from the defect is from the nearest of that site and its H. r²SCAN and LAK are meta-GGAs, and HSE06 is a screened hybrid. A shift is a core electron's binding energy, as XPS sees it, less its element's mean in the perfect cell. An initial-state shift has no hole, and is that of the depth of r²SCAN's 1s level, for the metals too. A shift with the hole comes from the cost in total energy of taking an electron from one atom's O 1s, In 3d, Ga 2p or Zn 2p shell and out of the cell, while the valence electrons relax, without spin, and the atoms and the other core electrons are held. That cost less the 1s level's depth is set against its mean over eight O, or two atoms of that metal, drawn at random from the perfect cell, and the difference is added to the initial-state shift. A defect's cell is aligned with the perfect one on the levels of the half of the atoms that lie furthest from the defect. The atoms described are any hydroxyl's O, the nearest metal to any H on metal and, where electrons are trapped, the nearby metal or pair of metals whose spheres gain most s electrons in r²SCAN. Beside an H, those must also match the metals that hold the electrons in our DFT code. If that leaves no O or no metal, the most changed one is added, which is that within 4 Å whose 1s level the defect moves most, up or down. In, Ga and Zn count as bonded to O within 2.65, 2.35 and 2.5 Å, and to H within 2.45, 2.2 and 2.25, and H to O within 1.3. An initial-state shift can have the wrong sign beside a defect: in our first 450 or so defects, r²SCAN's hole added 0.4 to 1.0 eV at a hydroxyl, and took 0.3 to 1.0 eV from a metal with trapped electrons, 0.2 ± 0.1 from a hydride's metal and 0.1 ± 0.2 from an O beside a vacancy. Beside a charged defect that was alone, with no free carriers, the shifts would be roughly 0.2 eV higher for each positive charge and lower for each negative one, which can be 100% of them, and that isn't added. The few drawn atoms leave the zero of the shifts with a hole unsure by about 0.04 eV, or 8% of a shift of 0.5 eV. In five defects' cells, a cutoff of 600 eV or four k-points moved r²SCAN's shifts by at most 0.01 eV, or 2% of their mean size. Between gases, such shifts were within about 5% of those of PySCF with all electrons, though each metal had only two or three gases. No larger cell was tried, and no second code has repeated a film. Against hydroxyls' measured O 1s shifts in eight crystalline hydroxides and oxyhydroxides, r²SCAN's were 14% (0.16 eV) off on average, mostly too small, which passes our bar of 25%. LAK's and HSE06's were 12% off. In amorphous InGaZnO₄, ZnGa₂O₄ and ZnAl₂O₄, seven separations of O 1s from a metal's line, less the same in that metal's own oxide, were 92% (0.23 eV) off in r²SCAN, which misses that bar, though the sources themselves scatter by 0.1 to 0.3 eV. The shifts of metal–metal bonds in GaSe and InSe had the right sign and were 33% too small, but are too few for a test. No shift at a vacancy or a hydride was checked."], "members": [{"member": "cell 2, site 155, Ga 30 (3 O and 1 H)", "note": "Its form is shallow in r²SCAN, and may ionise in a larger cell. Its form lies over another that a wider search found at its site. Its form is of a sort that in HSE06 is almost never as stable as charge +1, except in Ga-rich films with no In.", "r²SCAN": 0.14, "LAK": 0.13, "HSE06": 0.12}, {"member": "cell 4, site 109, Ga 30 (3 O and 1 H)", "note": "Its form is shallow in r²SCAN, and may ionise in a larger cell. Its form is of a sort that in HSE06 is almost never as stable as charge +1, except in Ga-rich films with no In.", "r²SCAN": 0.12, "LAK": 0.11, "HSE06": 0.14}, {"member": "cell 6, site 121, Ga 27 (3 O and 1 H)", "note": "Its form is shallow in r²SCAN, and may ionise in a larger cell. Its form leaves a lasting rearrangement of the film. Its form lies over another that a wider search found at its site. Its form is of a sort that in HSE06 is almost never as stable as charge +1, except in Ga-rich films with no In.", "r²SCAN": -0.22, "LAK": -0.24, "HSE06": -0.25}, {"member": "cell 7, site 80, Ga 33 (3 O and 1 H)", "note": "Its form leaves a lasting rearrangement of the film. Its form is of a sort that in HSE06 is almost never as stable as charge +1, except in Ga-rich films with no In. Its form relaxes to another structure in HSE06.", "HSE06": -0.26}]}, {"quantity": "the Ga 2p shift of the nearest metal to an H on metal at charge +1, with the hole, in eV", "methods_and_checks": ["Plane-wave PAW DFT in VASP 6.6.1, with the potentials In_d, Ga_d_GW, Zn, O and H, at 450 eV, in a periodic amorphous cell of about 72 metal atoms, made self-consistent at the one k-point (¼, ¼, ¼). Each run begins with a rough one in PBEsol, which in a charged cell gives a BRMIX warning, as it starts from neutral atoms. Every run is a single point at a structure that r²SCAN relaxed in our DFT code, in a cell that a learned potential had quenched. A defect's structure is a minimum from a search about one site. It needn't be the lowest there, nor its charge the stable one. The cell has one defect for about 100 O, and a uniform background cancels any charge. Its O are matched to the perfect film's by the least movement, which also names any vacant site, and a distance from the defect is from the nearest of that site and its H. r²SCAN and LAK are meta-GGAs, and HSE06 is a screened hybrid. A shift is a core electron's binding energy, as XPS sees it, less its element's mean in the perfect cell. An initial-state shift has no hole, and is that of the depth of r²SCAN's 1s level, for the metals too. A shift with the hole comes from the cost in total energy of taking an electron from one atom's O 1s, In 3d, Ga 2p or Zn 2p shell and out of the cell, while the valence electrons relax, without spin, and the atoms and the other core electrons are held. That cost less the 1s level's depth is set against its mean over eight O, or two atoms of that metal, drawn at random from the perfect cell, and the difference is added to the initial-state shift. A defect's cell is aligned with the perfect one on the levels of the half of the atoms that lie furthest from the defect. The atoms described are any hydroxyl's O, the nearest metal to any H on metal and, where electrons are trapped, the nearby metal or pair of metals whose spheres gain most s electrons in r²SCAN. Beside an H, those must also match the metals that hold the electrons in our DFT code. If that leaves no O or no metal, the most changed one is added, which is that within 4 Å whose 1s level the defect moves most, up or down. In, Ga and Zn count as bonded to O within 2.65, 2.35 and 2.5 Å, and to H within 2.45, 2.2 and 2.25, and H to O within 1.3. An initial-state shift can have the wrong sign beside a defect: in our first 450 or so defects, r²SCAN's hole added 0.4 to 1.0 eV at a hydroxyl, and took 0.3 to 1.0 eV from a metal with trapped electrons, 0.2 ± 0.1 from a hydride's metal and 0.1 ± 0.2 from an O beside a vacancy. Beside a charged defect that was alone, with no free carriers, the shifts would be roughly 0.2 eV higher for each positive charge and lower for each negative one, which can be 100% of them, and that isn't added. The few drawn atoms leave the zero of the shifts with a hole unsure by about 0.04 eV, or 8% of a shift of 0.5 eV. In five defects' cells, a cutoff of 600 eV or four k-points moved r²SCAN's shifts by at most 0.01 eV, or 2% of their mean size. Between gases, such shifts were within about 5% of those of PySCF with all electrons, though each metal had only two or three gases. No larger cell was tried, and no second code has repeated a film. Against hydroxyls' measured O 1s shifts in eight crystalline hydroxides and oxyhydroxides, r²SCAN's were 14% (0.16 eV) off on average, mostly too small, which passes our bar of 25%. LAK's and HSE06's were 12% off. In amorphous InGaZnO₄, ZnGa₂O₄ and ZnAl₂O₄, seven separations of O 1s from a metal's line, less the same in that metal's own oxide, were 92% (0.23 eV) off in r²SCAN, which misses that bar, though the sources themselves scatter by 0.1 to 0.3 eV. The shifts of metal–metal bonds in GaSe and InSe had the right sign and were 33% too small, but are too few for a test. No shift at a vacancy or a hydride was checked."], "members": [{"member": "cell 2, site 155, Ga 30 (3 O and 1 H)", "r²SCAN": 0.34, "LAK": 0.34, "HSE06": 0.37}, {"r²SCAN": 0.08, "LAK": 0.07, "HSE06": 0.07}, {"member": "cell 5, site 106, Ga 26 (4 O and 1 H)", "r²SCAN": 0.2, "LAK": 0.25, "HSE06": 0.2}, {"member": "cell 7, site 80, Ga 33 (3 O and 1 H)", "r²SCAN": 0.28, "LAK": 0.27, "HSE06": 0.28}], "agreement": {"margin": 0.05, "all methods": {"on_each_member's_sign": {"agree": 4, "disagree": 0}, "on_each_pair's_order": {"agree": 5, "disagree": 0, "too_close_to_tell": 1}}, "LAK against r²SCAN": {"on_each_member's_sign": {"agree": 4, "disagree": 0}, "on_each_pair's_order": {"agree": 5, "disagree": 0, "too_close_to_tell": 1}, "mean_difference": 0.0075, "mean_absolute_difference_as_percent_of_the_mean_size": 7.8, "mean_absolute_difference_in_changes_between_members_as_percent_of_their_mean_size": 22.1}, "HSE06 against r²SCAN": {"on_each_member's_sign": {"agree": 4, "disagree": 0}, "on_each_pair's_order": {"agree": 6, "disagree": 0}, "mean_difference": 0.005, "mean_absolute_difference_as_percent_of_the_mean_size": 4.4, "mean_absolute_difference_in_changes_between_members_as_percent_of_their_mean_size": 14.0}}}]}